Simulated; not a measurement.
{"series": "Added H atoms in amorphous In–Ga–Sn–Zn oxides in which Sn is 1/6 of the cations and Zn 1/3", "what_changes": "how much of the rest is Ga, in place of In, with the O that keeps every cation fully oxidised, and the cells' size and rate of cooling where the members' names differ in them. Size alone can do as much as a cation, since In-rich cells of 60 metal atoms quenched 2 to 3% denser than those of 72. Films of In, Ga and Zn alone, but for In₂O₃ in its smaller cells, were quenched by another version of the learned potential", "about": "These values are gathered from the members' own records, and the series may have further members that aren't given here. A pair of members is compared in the methods that have both. The methods disagree on it if two put it in opposite orders, each by more than any stated margin, and it's otherwise too close to tell if one is within that margin. Signs are counted likewise. A percentage is null where the mean size is within the margin. Agreement between methods doesn't show that they're right.", "quantities": [{"quantity": "the share of sites that aren't at charge +1 with the Fermi level at the conduction edge, before any hop, in %", "methods_and_checks": ["Plane-wave PAW DFT, in periodic amorphous cells of 52 to 72 metal atoms that a learned potential quenched and r²SCAN relaxed. r²SCAN found the structures, and the hybrids are single points there. DD-PBE0 has 1/ε∞ of exact exchange, and HISS is a double range-separated hybrid. \"HSE06, relaxed\" is no single point, but has each structure converged again in HSE06. At each charge DFT relaxed starting structures about the site, and for a full shell that stayed there a learned potential proposed more. The lowest form at the site was taken, which needn't be the lowest in the cell. Where hops were searched, it then settled, step by step, into any lower minimum that it reaches with its electrons kept, either over less than 0.2 eV or, if that minimum is no hop away, by a way no higher than its lowest hop. Values are for the settled form unless they say otherwise. H was searched throughout one sphere, of radius 3.5 Å about an O, so its forms lie at different places. At +1 it's a hydroxyl. At −1 it was searched as H⁻ on metal, and separately as a hydroxyl beside two electrons that metals trap within 4.2 Å of the H, and a level takes the lower of those in each method unless it says otherwise. That second search mostly began by drawing two metals together as the O between them made way, or by making room for a lone pair on any Sn, Sb or Ge. It had no learned potential, hops or settling, so how fast its form arises is unknown, and charge 0 wasn't started from it. A formation energy has the Fermi level at the conduction edge, counts O from ½O₂ and H from ½H₂ at rest, and has Kumagai and Oba's correction for a charge's images. A level (q/q′) is the Fermi level at which those charges tie. Levels are counted from the same method's conduction edge in the perfect cell, with its atoms at rest, so a negative one is in the gap and a positive one in the band. A site that traps nothing in r²SCAN counts as a donor in the hybrids too, in which no search was made. A random sample of defects was repeated, across some tens of amorphous oxides of In or Sn with various other cations. From each method's conduction edge, 136 levels lay on average 0.53 eV higher in r²SCAN than in the RPA with G₀W₀'s edge, and 0.38 higher in HSE06 (20 and 14% of G₀W₀'s gap). DD-PBE0's and HISS's differed from the RPA's by 2 and 4% of it (root mean squares), though their gaps are 19 and 23% wider. None of those was a one-electron level, or that of a hydroxyl's own search. Shallow forms may ionise in a larger cell. Nothing that this method gives for defects in this film has been checked against measurements. Against six measured amorphous oxides with Sn or Mg, HSE06's gaps were on average 31% too narrow, and HISS's and DD-PBE0's 12 and 15% off (root mean squares). What follows is of the same method in oxides of In, Ga and Zn alone. We found no measured thermodynamic level or formation energy of this defect in an amorphous film, so those and their trends with composition are unchecked. r²SCAN and HSE06 make H a shallow donor in crystalline ZnO, In₂O₃ and β-Ga₂O₃, as H or muonium is observed to be, while DD-PBE0 and HISS put its (+1/−1) level 0.3 eV under β-Ga₂O₃'s conduction edge. In dense amorphous InGaZnO₄ each method makes the lowest H⁺ stabler than the lowest H⁻ up to the conduction edge, in all eight cells, and in HSE06 no neutral atom was stable at any of 58 sites, as measured carriers and muons imply. A hydroxyl beside two trapped electrons, which was searched after that check, is stabler than the cell's lowest H⁺ at the edge in one of them in DD-PBE0 and HISS, and in none in r²SCAN or HSE06. With no bar set, H⁻'s filled level there (at the 50 or so sites where it stood out from the valence band) was on average 27% shallower in HSE06 than a measured state that grows with H but may be OH's, and 3 to 6% deeper in HISS and DD-PBE0. Five of hydrogen's harmonic wavenumbers in crystalline ZnO and In₂O₃ were 5.3% from measured ones in r²SCAN (root mean square, with the stretches' anharmonicity taken out), which just misses our bar of 5%. HSE06's gap of amorphous InGaZnO₄ is 21% under measured ones, and DD-PBE0's and HISS's are 8 to 9% over."], "members": [{"member": "In:Sn:Zn = 3:1:2, in cells of 145 atoms, cooled at 30 K/ps", "note": "Of 18 sites.", "r²SCAN": 0.0, "HSE06": 0.0, "DD-PBE0": 0.0, "HISS": 0.0}, {"member": "In:Ga:Sn:Zn = 2:1:1:2, in cells of 145 atoms, cooled at 30 K/ps", "note": "Of 18 sites.", "r²SCAN": 0.0, "HSE06": 0.0, "DD-PBE0": 11.0, "HISS": 11.0}], "agreement": {"margin": 16.0, "all methods": {"on_each_member's_sign": {"agree": 0, "disagree": 0, "too_close_to_tell": 2}, "on_each_pair's_order": {"agree": 0, "disagree": 0, "too_close_to_tell": 1}}, "HSE06 against r²SCAN": {"on_each_member's_sign": {"agree": 0, "disagree": 0, "too_close_to_tell": 2}, "on_each_pair's_order": {"agree": 0, "disagree": 0, "too_close_to_tell": 1}, "mean_difference": 0.0, "mean_absolute_difference_as_percent_of_the_mean_size": null, "mean_absolute_difference_in_changes_between_members_as_percent_of_their_mean_size": null}, "DD-PBE0 against r²SCAN": {"on_each_member's_sign": {"agree": 0, "disagree": 0, "too_close_to_tell": 2}, "on_each_pair's_order": {"agree": 0, "disagree": 0, "too_close_to_tell": 1}, "mean_difference": 5.5, "mean_absolute_difference_as_percent_of_the_mean_size": null, "mean_absolute_difference_in_changes_between_members_as_percent_of_their_mean_size": null}, "HISS against r²SCAN": {"on_each_member's_sign": {"agree": 0, "disagree": 0, "too_close_to_tell": 2}, "on_each_pair's_order": {"agree": 0, "disagree": 0, "too_close_to_tell": 1}, "mean_difference": 5.5, "mean_absolute_difference_as_percent_of_the_mean_size": null, "mean_absolute_difference_in_changes_between_members_as_percent_of_their_mean_size": null}}}, {"quantity": "the mean over sites of the level (+1/−1) from the conduction edge, in eV", "methods_and_checks": ["Plane-wave PAW DFT, in periodic amorphous cells of 52 to 72 metal atoms that a learned potential quenched and r²SCAN relaxed. r²SCAN found the structures, and the hybrids are single points there. DD-PBE0 has 1/ε∞ of exact exchange, and HISS is a double range-separated hybrid. \"HSE06, relaxed\" is no single point, but has each structure converged again in HSE06. At each charge DFT relaxed starting structures about the site, and for a full shell that stayed there a learned potential proposed more. The lowest form at the site was taken, which needn't be the lowest in the cell. Where hops were searched, it then settled, step by step, into any lower minimum that it reaches with its electrons kept, either over less than 0.2 eV or, if that minimum is no hop away, by a way no higher than its lowest hop. Values are for the settled form unless they say otherwise. H was searched throughout one sphere, of radius 3.5 Å about an O, so its forms lie at different places. At +1 it's a hydroxyl. At −1 it was searched as H⁻ on metal, and separately as a hydroxyl beside two electrons that metals trap within 4.2 Å of the H, and a level takes the lower of those in each method unless it says otherwise. That second search mostly began by drawing two metals together as the O between them made way, or by making room for a lone pair on any Sn, Sb or Ge. It had no learned potential, hops or settling, so how fast its form arises is unknown, and charge 0 wasn't started from it. A formation energy has the Fermi level at the conduction edge, counts O from ½O₂ and H from ½H₂ at rest, and has Kumagai and Oba's correction for a charge's images. A level (q/q′) is the Fermi level at which those charges tie. Levels are counted from the same method's conduction edge in the perfect cell, with its atoms at rest, so a negative one is in the gap and a positive one in the band. A site that has no such form, as one that traps nothing, has no value. Two sites of a cell that give the same values, as where they lead to one form, count once. The methods share their sites, so they can agree on a difference that is only the sites' scatter, and the margin is only about one standard error of a difference. A random sample of defects was repeated, across some tens of amorphous oxides of In or Sn with various other cations. From each method's conduction edge, 136 levels lay on average 0.53 eV higher in r²SCAN than in the RPA with G₀W₀'s edge, and 0.38 higher in HSE06 (20 and 14% of G₀W₀'s gap). DD-PBE0's and HISS's differed from the RPA's by 2 and 4% of it (root mean squares), though their gaps are 19 and 23% wider. None of those was a one-electron level, or that of a hydroxyl's own search. Shallow forms may ionise in a larger cell. Nothing that this method gives for defects in this film has been checked against measurements. Against six measured amorphous oxides with Sn or Mg, HSE06's gaps were on average 31% too narrow, and HISS's and DD-PBE0's 12 and 15% off (root mean squares). What follows is of the same method in oxides of In, Ga and Zn alone. We found no measured thermodynamic level or formation energy of this defect in an amorphous film, so those and their trends with composition are unchecked. r²SCAN and HSE06 make H a shallow donor in crystalline ZnO, In₂O₃ and β-Ga₂O₃, as H or muonium is observed to be, while DD-PBE0 and HISS put its (+1/−1) level 0.3 eV under β-Ga₂O₃'s conduction edge. In dense amorphous InGaZnO₄ each method makes the lowest H⁺ stabler than the lowest H⁻ up to the conduction edge, in all eight cells, and in HSE06 no neutral atom was stable at any of 58 sites, as measured carriers and muons imply. A hydroxyl beside two trapped electrons, which was searched after that check, is stabler than the cell's lowest H⁺ at the edge in one of them in DD-PBE0 and HISS, and in none in r²SCAN or HSE06. With no bar set, H⁻'s filled level there (at the 50 or so sites where it stood out from the valence band) was on average 27% shallower in HSE06 than a measured state that grows with H but may be OH's, and 3 to 6% deeper in HISS and DD-PBE0. Five of hydrogen's harmonic wavenumbers in crystalline ZnO and In₂O₃ were 5.3% from measured ones in r²SCAN (root mean square, with the stretches' anharmonicity taken out), which just misses our bar of 5%. HSE06's gap of amorphous InGaZnO₄ is 21% under measured ones, and DD-PBE0's and HISS's are 8 to 9% over."], "members": [{"member": "In:Sn:Zn = 3:1:2, in cells of 145 atoms, cooled at 30 K/ps", "note": "Over 16 of 18 sites, with a standard error of about 0.04. At 11 of those 16 sites it rests on a form that is shallow in r²SCAN, with a filled level over the conduction edge or within 0.3 eV of it, and half or more of such forms ionised in a larger cell of an In–Ga–Zn oxide.", "r²SCAN": 1.08, "HSE06": 0.9, "DD-PBE0": 0.6, "HISS": 0.57, "HSE06, relaxed": 0.86}, {"member": "In:Ga:Sn:Zn = 2:1:1:2, in cells of 145 atoms, cooled at 30 K/ps", "note": "Over 17 of 18 sites, with a standard error of about 0.05. At 8 of those 17 sites it rests on a form that is shallow in r²SCAN, with a filled level over the conduction edge or within 0.3 eV of it, and half or more of such forms ionised in a larger cell of an In–Ga–Zn oxide.", "r²SCAN": 0.99, "HSE06": 0.82, "DD-PBE0": 0.49, "HISS": 0.5, "HSE06, relaxed": 0.78}], "agreement": {"margin": 0.07, "all methods": {"on_each_member's_sign": {"agree": 2, "disagree": 0}, "on_each_pair's_order": {"agree": 0, "disagree": 0, "too_close_to_tell": 1}}, "HSE06 against r²SCAN": {"on_each_member's_sign": {"agree": 2, "disagree": 0}, "on_each_pair's_order": {"agree": 1, "disagree": 0}, "mean_difference": -0.175, "mean_absolute_difference_as_percent_of_the_mean_size": 16.9, "mean_absolute_difference_in_changes_between_members_as_percent_of_their_mean_size": 11.1}, "DD-PBE0 against r²SCAN": {"on_each_member's_sign": {"agree": 2, "disagree": 0}, "on_each_pair's_order": {"agree": 1, "disagree": 0}, "mean_difference": -0.49, "mean_absolute_difference_as_percent_of_the_mean_size": 47.3, "mean_absolute_difference_in_changes_between_members_as_percent_of_their_mean_size": 22.2}, "HISS against r²SCAN": {"on_each_member's_sign": {"agree": 2, "disagree": 0}, "on_each_pair's_order": {"agree": 0, "disagree": 0, "too_close_to_tell": 1}, "mean_difference": -0.5, "mean_absolute_difference_as_percent_of_the_mean_size": 48.3, "mean_absolute_difference_in_changes_between_members_as_percent_of_their_mean_size": 22.2}, "HSE06, relaxed against r²SCAN": {"on_each_member's_sign": {"agree": 2, "disagree": 0}, "on_each_pair's_order": {"agree": 1, "disagree": 0}, "mean_difference": -0.215, "mean_absolute_difference_as_percent_of_the_mean_size": 20.8, "mean_absolute_difference_in_changes_between_members_as_percent_of_their_mean_size": 11.1}}}, {"quantity": "the mean over sites of the level (+1/−1) from the conduction edge once each charge has made the most downhill of its lowest few hops, if any, in eV", "methods_and_checks": ["Plane-wave PAW DFT, in periodic amorphous cells of 52 to 72 metal atoms that a learned potential quenched and r²SCAN relaxed. r²SCAN found the structures, and the hybrids are single points there. DD-PBE0 has 1/ε∞ of exact exchange, and HISS is a double range-separated hybrid. \"HSE06, relaxed\" is no single point, but has each structure converged again in HSE06. At each charge DFT relaxed starting structures about the site, and for a full shell that stayed there a learned potential proposed more. The lowest form at the site was taken, which needn't be the lowest in the cell. Where hops were searched, it then settled, step by step, into any lower minimum that it reaches with its electrons kept, either over less than 0.2 eV or, if that minimum is no hop away, by a way no higher than its lowest hop. Values are for the settled form unless they say otherwise. H was searched throughout one sphere, of radius 3.5 Å about an O, so its forms lie at different places. At +1 it's a hydroxyl. At −1 it was searched as H⁻ on metal, and separately as a hydroxyl beside two electrons that metals trap within 4.2 Å of the H, and a level takes the lower of those in each method unless it says otherwise. That second search mostly began by drawing two metals together as the O between them made way, or by making room for a lone pair on any Sn, Sb or Ge. It had no learned potential, hops or settling, so how fast its form arises is unknown, and charge 0 wasn't started from it. A formation energy has the Fermi level at the conduction edge, counts O from ½O₂ and H from ½H₂ at rest, and has Kumagai and Oba's correction for a charge's images. A level (q/q′) is the Fermi level at which those charges tie. Levels are counted from the same method's conduction edge in the perfect cell, with its atoms at rest, so a negative one is in the gap and a positive one in the band. A site that has no such form, as one that traps nothing, has no value. Two sites of a cell that give the same values, as where they lead to one form, count once. The methods share their sites, so they can agree on a difference that is only the sites' scatter, and the margin is only about one standard error of a difference. A random sample of defects was repeated, across some tens of amorphous oxides of In or Sn with various other cations. From each method's conduction edge, 136 levels lay on average 0.53 eV higher in r²SCAN than in the RPA with G₀W₀'s edge, and 0.38 higher in HSE06 (20 and 14% of G₀W₀'s gap). DD-PBE0's and HISS's differed from the RPA's by 2 and 4% of it (root mean squares), though their gaps are 19 and 23% wider. None of those was a one-electron level, or that of a hydroxyl's own search. Shallow forms may ionise in a larger cell. Nothing that this method gives for defects in this film has been checked against measurements. Against six measured amorphous oxides with Sn or Mg, HSE06's gaps were on average 31% too narrow, and HISS's and DD-PBE0's 12 and 15% off (root mean squares). What follows is of the same method in oxides of In, Ga and Zn alone. We found no measured thermodynamic level or formation energy of this defect in an amorphous film, so those and their trends with composition are unchecked. r²SCAN and HSE06 make H a shallow donor in crystalline ZnO, In₂O₃ and β-Ga₂O₃, as H or muonium is observed to be, while DD-PBE0 and HISS put its (+1/−1) level 0.3 eV under β-Ga₂O₃'s conduction edge. In dense amorphous InGaZnO₄ each method makes the lowest H⁺ stabler than the lowest H⁻ up to the conduction edge, in all eight cells, and in HSE06 no neutral atom was stable at any of 58 sites, as measured carriers and muons imply. A hydroxyl beside two trapped electrons, which was searched after that check, is stabler than the cell's lowest H⁺ at the edge in one of them in DD-PBE0 and HISS, and in none in r²SCAN or HSE06. With no bar set, H⁻'s filled level there (at the 50 or so sites where it stood out from the valence band) was on average 27% shallower in HSE06 than a measured state that grows with H but may be OH's, and 3 to 6% deeper in HISS and DD-PBE0. Five of hydrogen's harmonic wavenumbers in crystalline ZnO and In₂O₃ were 5.3% from measured ones in r²SCAN (root mean square, with the stretches' anharmonicity taken out), which just misses our bar of 5%. HSE06's gap of amorphous InGaZnO₄ is 21% under measured ones, and DD-PBE0's and HISS's are 8 to 9% over."], "members": [{"member": "In:Sn:Zn = 3:1:2, in cells of 145 atoms, cooled at 30 K/ps", "note": "Over 16 of 18 sites, with a standard error of about 0.04. At 11 of those 16 sites it rests on a form that is shallow in r²SCAN, with a filled level over the conduction edge or within 0.3 eV of it, and half or more of such forms ionised in a larger cell of an In–Ga–Zn oxide.", "r²SCAN": 1.09, "HSE06": 0.91, "DD-PBE0": 0.61, "HISS": 0.59, "HSE06, relaxed": 0.87}, {"member": "In:Ga:Sn:Zn = 2:1:1:2, in cells of 145 atoms, cooled at 30 K/ps", "note": "Over 17 of 18 sites, with a standard error of about 0.05. At 8 of those 17 sites it rests on a form that is shallow in r²SCAN, with a filled level over the conduction edge or within 0.3 eV of it, and half or more of such forms ionised in a larger cell of an In–Ga–Zn oxide.", "r²SCAN": 1.0, "HSE06": 0.83, "DD-PBE0": 0.5, "HISS": 0.52, "HSE06, relaxed": 0.78}], "agreement": {"margin": 0.07, "all methods": {"on_each_member's_sign": {"agree": 2, "disagree": 0}, "on_each_pair's_order": {"agree": 0, "disagree": 0, "too_close_to_tell": 1}}, "HSE06 against r²SCAN": {"on_each_member's_sign": {"agree": 2, "disagree": 0}, "on_each_pair's_order": {"agree": 1, "disagree": 0}, "mean_difference": -0.175, "mean_absolute_difference_as_percent_of_the_mean_size": 16.7, "mean_absolute_difference_in_changes_between_members_as_percent_of_their_mean_size": 11.1}, "DD-PBE0 against r²SCAN": {"on_each_member's_sign": {"agree": 2, "disagree": 0}, "on_each_pair's_order": {"agree": 1, "disagree": 0}, "mean_difference": -0.49, "mean_absolute_difference_as_percent_of_the_mean_size": 46.9, "mean_absolute_difference_in_changes_between_members_as_percent_of_their_mean_size": 22.2}, "HISS against r²SCAN": {"on_each_member's_sign": {"agree": 2, "disagree": 0}, "on_each_pair's_order": {"agree": 0, "disagree": 0, "too_close_to_tell": 1}, "mean_difference": -0.49, "mean_absolute_difference_as_percent_of_the_mean_size": 46.9, "mean_absolute_difference_in_changes_between_members_as_percent_of_their_mean_size": 22.2}, "HSE06, relaxed against r²SCAN": {"on_each_member's_sign": {"agree": 2, "disagree": 0}, "on_each_pair's_order": {"agree": 1, "disagree": 0}, "mean_difference": -0.22, "mean_absolute_difference_as_percent_of_the_mean_size": 21.1, "mean_absolute_difference_in_changes_between_members_as_percent_of_their_mean_size": 0.0}}}, {"quantity": "the mean over sites of the formation energy at charge +1, in eV", "methods_and_checks": ["Plane-wave PAW DFT, in periodic amorphous cells of 52 to 72 metal atoms that a learned potential quenched and r²SCAN relaxed. r²SCAN found the structures, and the hybrids are single points there. DD-PBE0 has 1/ε∞ of exact exchange, and HISS is a double range-separated hybrid. \"HSE06, relaxed\" is no single point, but has each structure converged again in HSE06. At each charge DFT relaxed starting structures about the site, and for a full shell that stayed there a learned potential proposed more. The lowest form at the site was taken, which needn't be the lowest in the cell. Where hops were searched, it then settled, step by step, into any lower minimum that it reaches with its electrons kept, either over less than 0.2 eV or, if that minimum is no hop away, by a way no higher than its lowest hop. Values are for the settled form unless they say otherwise. H was searched throughout one sphere, of radius 3.5 Å about an O, so its forms lie at different places. At +1 it's a hydroxyl. At −1 it was searched as H⁻ on metal, and separately as a hydroxyl beside two electrons that metals trap within 4.2 Å of the H, and a level takes the lower of those in each method unless it says otherwise. That second search mostly began by drawing two metals together as the O between them made way, or by making room for a lone pair on any Sn, Sb or Ge. It had no learned potential, hops or settling, so how fast its form arises is unknown, and charge 0 wasn't started from it. A formation energy has the Fermi level at the conduction edge, counts O from ½O₂ and H from ½H₂ at rest, and has Kumagai and Oba's correction for a charge's images. A level (q/q′) is the Fermi level at which those charges tie. Levels are counted from the same method's conduction edge in the perfect cell, with its atoms at rest, so a negative one is in the gap and a positive one in the band. A site that has no such form, as one that traps nothing, has no value. Two sites of a cell that give the same values, as where they lead to one form, count once. The methods share their sites, so they can agree on a difference that is only the sites' scatter, and the margin is only about one standard error of a difference. A random sample of defects was repeated, across some tens of amorphous oxides of In or Sn with various other cations. From each method's conduction edge, 136 levels lay on average 0.53 eV higher in r²SCAN than in the RPA with G₀W₀'s edge, and 0.38 higher in HSE06 (20 and 14% of G₀W₀'s gap). DD-PBE0's and HISS's differed from the RPA's by 2 and 4% of it (root mean squares), though their gaps are 19 and 23% wider. None of those was a one-electron level, or that of a hydroxyl's own search. Shallow forms may ionise in a larger cell. Nothing that this method gives for defects in this film has been checked against measurements. Against six measured amorphous oxides with Sn or Mg, HSE06's gaps were on average 31% too narrow, and HISS's and DD-PBE0's 12 and 15% off (root mean squares). What follows is of the same method in oxides of In, Ga and Zn alone. We found no measured thermodynamic level or formation energy of this defect in an amorphous film, so those and their trends with composition are unchecked. r²SCAN and HSE06 make H a shallow donor in crystalline ZnO, In₂O₃ and β-Ga₂O₃, as H or muonium is observed to be, while DD-PBE0 and HISS put its (+1/−1) level 0.3 eV under β-Ga₂O₃'s conduction edge. In dense amorphous InGaZnO₄ each method makes the lowest H⁺ stabler than the lowest H⁻ up to the conduction edge, in all eight cells, and in HSE06 no neutral atom was stable at any of 58 sites, as measured carriers and muons imply. A hydroxyl beside two trapped electrons, which was searched after that check, is stabler than the cell's lowest H⁺ at the edge in one of them in DD-PBE0 and HISS, and in none in r²SCAN or HSE06. With no bar set, H⁻'s filled level there (at the 50 or so sites where it stood out from the valence band) was on average 27% shallower in HSE06 than a measured state that grows with H but may be OH's, and 3 to 6% deeper in HISS and DD-PBE0. Five of hydrogen's harmonic wavenumbers in crystalline ZnO and In₂O₃ were 5.3% from measured ones in r²SCAN (root mean square, with the stretches' anharmonicity taken out), which just misses our bar of 5%. HSE06's gap of amorphous InGaZnO₄ is 21% under measured ones, and DD-PBE0's and HISS's are 8 to 9% over."], "members": [{"member": "In:Sn:Zn = 3:1:2, in cells of 145 atoms, cooled at 30 K/ps", "note": "Over 18 of 18 sites, with a standard error of about 0.04.", "r²SCAN": -1.26, "HSE06": -1.11, "DD-PBE0": -0.8, "HISS": -0.74, "HSE06, relaxed": -1.07}, {"member": "In:Ga:Sn:Zn = 2:1:1:2, in cells of 145 atoms, cooled at 30 K/ps", "note": "Over 18 of 18 sites, with a standard error of about 0.06.", "r²SCAN": -1.03, "HSE06": -0.9, "DD-PBE0": -0.56, "HISS": -0.56, "HSE06, relaxed": -0.86}], "agreement": {"margin": 0.08, "all methods": {"on_each_member's_sign": {"agree": 2, "disagree": 0}, "on_each_pair's_order": {"agree": 1, "disagree": 0}}, "HSE06 against r²SCAN": {"on_each_member's_sign": {"agree": 2, "disagree": 0}, "on_each_pair's_order": {"agree": 1, "disagree": 0}, "mean_difference": 0.14, "mean_absolute_difference_as_percent_of_the_mean_size": 12.2, "mean_absolute_difference_in_changes_between_members_as_percent_of_their_mean_size": 8.7}, "DD-PBE0 against r²SCAN": {"on_each_member's_sign": {"agree": 2, "disagree": 0}, "on_each_pair's_order": {"agree": 1, "disagree": 0}, "mean_difference": 0.465, "mean_absolute_difference_as_percent_of_the_mean_size": 40.6, "mean_absolute_difference_in_changes_between_members_as_percent_of_their_mean_size": 4.3}, "HISS against r²SCAN": {"on_each_member's_sign": {"agree": 2, "disagree": 0}, "on_each_pair's_order": {"agree": 1, "disagree": 0}, "mean_difference": 0.495, "mean_absolute_difference_as_percent_of_the_mean_size": 43.2, "mean_absolute_difference_in_changes_between_members_as_percent_of_their_mean_size": 21.7}, "HSE06, relaxed against r²SCAN": {"on_each_member's_sign": {"agree": 2, "disagree": 0}, "on_each_pair's_order": {"agree": 1, "disagree": 0}, "mean_difference": 0.18, "mean_absolute_difference_as_percent_of_the_mean_size": 15.7, "mean_absolute_difference_in_changes_between_members_as_percent_of_their_mean_size": 8.7}}}, {"quantity": "the mean over sites of the formation energy at charge −1, in eV", "methods_and_checks": ["Plane-wave PAW DFT, in periodic amorphous cells of 52 to 72 metal atoms that a learned potential quenched and r²SCAN relaxed. r²SCAN found the structures, and the hybrids are single points there. DD-PBE0 has 1/ε∞ of exact exchange, and HISS is a double range-separated hybrid. \"HSE06, relaxed\" is no single point, but has each structure converged again in HSE06. At each charge DFT relaxed starting structures about the site, and for a full shell that stayed there a learned potential proposed more. The lowest form at the site was taken, which needn't be the lowest in the cell. Where hops were searched, it then settled, step by step, into any lower minimum that it reaches with its electrons kept, either over less than 0.2 eV or, if that minimum is no hop away, by a way no higher than its lowest hop. Values are for the settled form unless they say otherwise. H was searched throughout one sphere, of radius 3.5 Å about an O, so its forms lie at different places. At +1 it's a hydroxyl. At −1 it was searched as H⁻ on metal, and separately as a hydroxyl beside two electrons that metals trap within 4.2 Å of the H, and a level takes the lower of those in each method unless it says otherwise. That second search mostly began by drawing two metals together as the O between them made way, or by making room for a lone pair on any Sn, Sb or Ge. It had no learned potential, hops or settling, so how fast its form arises is unknown, and charge 0 wasn't started from it. A formation energy has the Fermi level at the conduction edge, counts O from ½O₂ and H from ½H₂ at rest, and has Kumagai and Oba's correction for a charge's images. A level (q/q′) is the Fermi level at which those charges tie. Levels are counted from the same method's conduction edge in the perfect cell, with its atoms at rest, so a negative one is in the gap and a positive one in the band. A site that has no such form, as one that traps nothing, has no value. Two sites of a cell that give the same values, as where they lead to one form, count once. The methods share their sites, so they can agree on a difference that is only the sites' scatter, and the margin is only about one standard error of a difference. A random sample of defects was repeated, across some tens of amorphous oxides of In or Sn with various other cations. From each method's conduction edge, 136 levels lay on average 0.53 eV higher in r²SCAN than in the RPA with G₀W₀'s edge, and 0.38 higher in HSE06 (20 and 14% of G₀W₀'s gap). DD-PBE0's and HISS's differed from the RPA's by 2 and 4% of it (root mean squares), though their gaps are 19 and 23% wider. None of those was a one-electron level, or that of a hydroxyl's own search. Shallow forms may ionise in a larger cell. Nothing that this method gives for defects in this film has been checked against measurements. Against six measured amorphous oxides with Sn or Mg, HSE06's gaps were on average 31% too narrow, and HISS's and DD-PBE0's 12 and 15% off (root mean squares). What follows is of the same method in oxides of In, Ga and Zn alone. We found no measured thermodynamic level or formation energy of this defect in an amorphous film, so those and their trends with composition are unchecked. r²SCAN and HSE06 make H a shallow donor in crystalline ZnO, In₂O₃ and β-Ga₂O₃, as H or muonium is observed to be, while DD-PBE0 and HISS put its (+1/−1) level 0.3 eV under β-Ga₂O₃'s conduction edge. In dense amorphous InGaZnO₄ each method makes the lowest H⁺ stabler than the lowest H⁻ up to the conduction edge, in all eight cells, and in HSE06 no neutral atom was stable at any of 58 sites, as measured carriers and muons imply. A hydroxyl beside two trapped electrons, which was searched after that check, is stabler than the cell's lowest H⁺ at the edge in one of them in DD-PBE0 and HISS, and in none in r²SCAN or HSE06. With no bar set, H⁻'s filled level there (at the 50 or so sites where it stood out from the valence band) was on average 27% shallower in HSE06 than a measured state that grows with H but may be OH's, and 3 to 6% deeper in HISS and DD-PBE0. Five of hydrogen's harmonic wavenumbers in crystalline ZnO and In₂O₃ were 5.3% from measured ones in r²SCAN (root mean square, with the stretches' anharmonicity taken out), which just misses our bar of 5%. HSE06's gap of amorphous InGaZnO₄ is 21% under measured ones, and DD-PBE0's and HISS's are 8 to 9% over."], "members": [{"member": "In:Sn:Zn = 3:1:2, in cells of 145 atoms, cooled at 30 K/ps", "note": "Over 16 of 18 sites, with a standard error of about 0.07. At 11 of those 16 sites it rests on a form that is shallow in r²SCAN, with a filled level over the conduction edge or within 0.3 eV of it, and half or more of such forms ionised in a larger cell of an In–Ga–Zn oxide.", "r²SCAN": 0.89, "HSE06": 0.69, "DD-PBE0": 0.38, "HISS": 0.4, "HSE06, relaxed": 0.63}, {"member": "In:Ga:Sn:Zn = 2:1:1:2, in cells of 145 atoms, cooled at 30 K/ps", "note": "Over 17 of 18 sites, with a standard error of about 0.11. At 8 of those 17 sites it rests on a form that is shallow in r²SCAN, with a filled level over the conduction edge or within 0.3 eV of it, and half or more of such forms ionised in a larger cell of an In–Ga–Zn oxide.", "r²SCAN": 0.93, "HSE06": 0.74, "DD-PBE0": 0.41, "HISS": 0.43, "HSE06, relaxed": 0.68}], "agreement": {"margin": 0.16, "all methods": {"on_each_member's_sign": {"agree": 2, "disagree": 0}, "on_each_pair's_order": {"agree": 0, "disagree": 0, "too_close_to_tell": 1}}, "HSE06 against r²SCAN": {"on_each_member's_sign": {"agree": 2, "disagree": 0}, "on_each_pair's_order": {"agree": 0, "disagree": 0, "too_close_to_tell": 1}, "mean_difference": -0.195, "mean_absolute_difference_as_percent_of_the_mean_size": 21.4, "mean_absolute_difference_in_changes_between_members_as_percent_of_their_mean_size": null}, "DD-PBE0 against r²SCAN": {"on_each_member's_sign": {"agree": 2, "disagree": 0}, "on_each_pair's_order": {"agree": 0, "disagree": 0, "too_close_to_tell": 1}, "mean_difference": -0.515, "mean_absolute_difference_as_percent_of_the_mean_size": 56.6, "mean_absolute_difference_in_changes_between_members_as_percent_of_their_mean_size": null}, "HISS against r²SCAN": {"on_each_member's_sign": {"agree": 2, "disagree": 0}, "on_each_pair's_order": {"agree": 0, "disagree": 0, "too_close_to_tell": 1}, "mean_difference": -0.495, "mean_absolute_difference_as_percent_of_the_mean_size": 54.4, "mean_absolute_difference_in_changes_between_members_as_percent_of_their_mean_size": null}, "HSE06, relaxed against r²SCAN": {"on_each_member's_sign": {"agree": 2, "disagree": 0}, "on_each_pair's_order": {"agree": 0, "disagree": 0, "too_close_to_tell": 1}, "mean_difference": -0.255, "mean_absolute_difference_as_percent_of_the_mean_size": 28.0, "mean_absolute_difference_in_changes_between_members_as_percent_of_their_mean_size": null}}}, {"quantity": "the mean over sites of the highest filled Kohn–Sham level with over 8% on H, where that is near or over the valence edge, at charge −1, from the conduction edge, in eV", "methods_and_checks": ["Plane-wave PAW DFT, in periodic amorphous cells of 52 to 72 metal atoms that a learned potential quenched and r²SCAN relaxed. r²SCAN found the structures, and the hybrids are single points there. DD-PBE0 has 1/ε∞ of exact exchange, and HISS is a double range-separated hybrid. \"HSE06, relaxed\" is no single point, but has each structure converged again in HSE06. At each charge DFT relaxed starting structures about the site, and for a full shell that stayed there a learned potential proposed more. The lowest form at the site was taken, which needn't be the lowest in the cell. Where hops were searched, it then settled, step by step, into any lower minimum that it reaches with its electrons kept, either over less than 0.2 eV or, if that minimum is no hop away, by a way no higher than its lowest hop. Values are for the settled form unless they say otherwise. H was searched throughout one sphere, of radius 3.5 Å about an O, so its forms lie at different places. At +1 it's a hydroxyl. At −1 it was searched as H⁻ on metal, and separately as a hydroxyl beside two electrons that metals trap within 4.2 Å of the H, and a level takes the lower of those in each method unless it says otherwise. That second search mostly began by drawing two metals together as the O between them made way, or by making room for a lone pair on any Sn, Sb or Ge. It had no learned potential, hops or settling, so how fast its form arises is unknown, and charge 0 wasn't started from it. A formation energy has the Fermi level at the conduction edge, counts O from ½O₂ and H from ½H₂ at rest, and has Kumagai and Oba's correction for a charge's images. A level (q/q′) is the Fermi level at which those charges tie. Levels are counted from the same method's conduction edge in the perfect cell, with its atoms at rest, so a negative one is in the gap and a positive one in the band. A site that has no such form, as one that traps nothing, has no value. Two sites of a cell that give the same values, as where they lead to one form, count once. The methods share their sites, so they can agree on a difference that is only the sites' scatter, and the margin is only about one standard error of a difference. A random sample of defects was repeated, across some tens of amorphous oxides of In or Sn with various other cations. From each method's conduction edge, 136 levels lay on average 0.53 eV higher in r²SCAN than in the RPA with G₀W₀'s edge, and 0.38 higher in HSE06 (20 and 14% of G₀W₀'s gap). DD-PBE0's and HISS's differed from the RPA's by 2 and 4% of it (root mean squares), though their gaps are 19 and 23% wider. None of those was a one-electron level, or that of a hydroxyl's own search. Shallow forms may ionise in a larger cell. Nothing that this method gives for defects in this film has been checked against measurements. Against six measured amorphous oxides with Sn or Mg, HSE06's gaps were on average 31% too narrow, and HISS's and DD-PBE0's 12 and 15% off (root mean squares). What follows is of the same method in oxides of In, Ga and Zn alone. We found no measured thermodynamic level or formation energy of this defect in an amorphous film, so those and their trends with composition are unchecked. r²SCAN and HSE06 make H a shallow donor in crystalline ZnO, In₂O₃ and β-Ga₂O₃, as H or muonium is observed to be, while DD-PBE0 and HISS put its (+1/−1) level 0.3 eV under β-Ga₂O₃'s conduction edge. In dense amorphous InGaZnO₄ each method makes the lowest H⁺ stabler than the lowest H⁻ up to the conduction edge, in all eight cells, and in HSE06 no neutral atom was stable at any of 58 sites, as measured carriers and muons imply. A hydroxyl beside two trapped electrons, which was searched after that check, is stabler than the cell's lowest H⁺ at the edge in one of them in DD-PBE0 and HISS, and in none in r²SCAN or HSE06. With no bar set, H⁻'s filled level there (at the 50 or so sites where it stood out from the valence band) was on average 27% shallower in HSE06 than a measured state that grows with H but may be OH's, and 3 to 6% deeper in HISS and DD-PBE0. Five of hydrogen's harmonic wavenumbers in crystalline ZnO and In₂O₃ were 5.3% from measured ones in r²SCAN (root mean square, with the stretches' anharmonicity taken out), which just misses our bar of 5%. HSE06's gap of amorphous InGaZnO₄ is 21% under measured ones, and DD-PBE0's and HISS's are 8 to 9% over."], "members": [{"member": "In:Sn:Zn = 3:1:2, in cells of 145 atoms, cooled at 30 K/ps", "note": "Over 16 of 18 sites, with a standard error of about 0.04. It leaves out any site whose level is buried in the valence band in one of these methods, and so may be too shallow.", "HSE06": -1.68, "DD-PBE0": -2.37, "HISS": -2.5, "HSE06, relaxed": -1.75}, {"member": "In:Ga:Sn:Zn = 2:1:1:2, in cells of 145 atoms, cooled at 30 K/ps", "note": "Over 15 of 18 sites, with a standard error of about 0.05. It leaves out any site whose level is buried in the valence band in one of these methods, and so may be too shallow.", "HSE06": -1.89, "DD-PBE0": -2.66, "HISS": -2.72, "HSE06, relaxed": -1.96}], "agreement": {"margin": 0.07, "all methods": {"on_each_member's_sign": {"agree": 2, "disagree": 0}, "on_each_pair's_order": {"agree": 1, "disagree": 0}}, "DD-PBE0 against HSE06": {"on_each_member's_sign": {"agree": 2, "disagree": 0}, "on_each_pair's_order": {"agree": 1, "disagree": 0}, "mean_difference": -0.73, "mean_absolute_difference_as_percent_of_the_mean_size": 40.9, "mean_absolute_difference_in_changes_between_members_as_percent_of_their_mean_size": 38.1}, "HISS against HSE06": {"on_each_member's_sign": {"agree": 2, "disagree": 0}, "on_each_pair's_order": {"agree": 1, "disagree": 0}, "mean_difference": -0.825, "mean_absolute_difference_as_percent_of_the_mean_size": 46.2, "mean_absolute_difference_in_changes_between_members_as_percent_of_their_mean_size": 4.8}, "HSE06, relaxed against HSE06": {"on_each_member's_sign": {"agree": 2, "disagree": 0}, "on_each_pair's_order": {"agree": 1, "disagree": 0}, "mean_difference": -0.07, "mean_absolute_difference_as_percent_of_the_mean_size": 3.9, "mean_absolute_difference_in_changes_between_members_as_percent_of_their_mean_size": 0.0}}}, {"quantity": "the mean over sites of the trapped electrons' Kohn–Sham level, where it's the highest filled one, at charge −1, from the conduction edge, in eV", "methods_and_checks": ["Plane-wave PAW DFT, in periodic amorphous cells of 52 to 72 metal atoms that a learned potential quenched and r²SCAN relaxed. r²SCAN found the structures, and the hybrids are single points there. DD-PBE0 has 1/ε∞ of exact exchange, and HISS is a double range-separated hybrid. \"HSE06, relaxed\" is no single point, but has each structure converged again in HSE06. At each charge DFT relaxed starting structures about the site, and for a full shell that stayed there a learned potential proposed more. The lowest form at the site was taken, which needn't be the lowest in the cell. Where hops were searched, it then settled, step by step, into any lower minimum that it reaches with its electrons kept, either over less than 0.2 eV or, if that minimum is no hop away, by a way no higher than its lowest hop. Values are for the settled form unless they say otherwise. H was searched throughout one sphere, of radius 3.5 Å about an O, so its forms lie at different places. At +1 it's a hydroxyl. At −1 it was searched as H⁻ on metal, and separately as a hydroxyl beside two electrons that metals trap within 4.2 Å of the H, and a level takes the lower of those in each method unless it says otherwise. That second search mostly began by drawing two metals together as the O between them made way, or by making room for a lone pair on any Sn, Sb or Ge. It had no learned potential, hops or settling, so how fast its form arises is unknown, and charge 0 wasn't started from it. A formation energy has the Fermi level at the conduction edge, counts O from ½O₂ and H from ½H₂ at rest, and has Kumagai and Oba's correction for a charge's images. A level (q/q′) is the Fermi level at which those charges tie. Levels are counted from the same method's conduction edge in the perfect cell, with its atoms at rest, so a negative one is in the gap and a positive one in the band. A site that has no such form, as one that traps nothing, has no value. Two sites of a cell that give the same values, as where they lead to one form, count once. The methods share their sites, so they can agree on a difference that is only the sites' scatter, and the margin is only about one standard error of a difference. A random sample of defects was repeated, across some tens of amorphous oxides of In or Sn with various other cations. From each method's conduction edge, 136 levels lay on average 0.53 eV higher in r²SCAN than in the RPA with G₀W₀'s edge, and 0.38 higher in HSE06 (20 and 14% of G₀W₀'s gap). DD-PBE0's and HISS's differed from the RPA's by 2 and 4% of it (root mean squares), though their gaps are 19 and 23% wider. None of those was a one-electron level, or that of a hydroxyl's own search. Shallow forms may ionise in a larger cell. Nothing that this method gives for defects in this film has been checked against measurements. Against six measured amorphous oxides with Sn or Mg, HSE06's gaps were on average 31% too narrow, and HISS's and DD-PBE0's 12 and 15% off (root mean squares). What follows is of the same method in oxides of In, Ga and Zn alone. We found no measured thermodynamic level or formation energy of this defect in an amorphous film, so those and their trends with composition are unchecked. r²SCAN and HSE06 make H a shallow donor in crystalline ZnO, In₂O₃ and β-Ga₂O₃, as H or muonium is observed to be, while DD-PBE0 and HISS put its (+1/−1) level 0.3 eV under β-Ga₂O₃'s conduction edge. In dense amorphous InGaZnO₄ each method makes the lowest H⁺ stabler than the lowest H⁻ up to the conduction edge, in all eight cells, and in HSE06 no neutral atom was stable at any of 58 sites, as measured carriers and muons imply. A hydroxyl beside two trapped electrons, which was searched after that check, is stabler than the cell's lowest H⁺ at the edge in one of them in DD-PBE0 and HISS, and in none in r²SCAN or HSE06. With no bar set, H⁻'s filled level there (at the 50 or so sites where it stood out from the valence band) was on average 27% shallower in HSE06 than a measured state that grows with H but may be OH's, and 3 to 6% deeper in HISS and DD-PBE0. Five of hydrogen's harmonic wavenumbers in crystalline ZnO and In₂O₃ were 5.3% from measured ones in r²SCAN (root mean square, with the stretches' anharmonicity taken out), which just misses our bar of 5%. HSE06's gap of amorphous InGaZnO₄ is 21% under measured ones, and DD-PBE0's and HISS's are 8 to 9% over."], "members": [{"member": "In:Sn:Zn = 3:1:2, in cells of 145 atoms, cooled at 30 K/ps", "note": "Over 15 of 18 sites, with a standard error of about 0.07. It leaves out any site whose level is buried in the valence band in one of these methods, and so may be too shallow. At 11 of those 15 sites it rests on a form that is shallow in r²SCAN, with a filled level over the conduction edge or within 0.3 eV of it, and half or more of such forms ionised in a larger cell of an In–Ga–Zn oxide.", "r²SCAN": -0.16, "HSE06": -0.71, "DD-PBE0": -1.37, "HISS": -1.24, "HSE06, relaxed": -0.84}, {"member": "In:Ga:Sn:Zn = 2:1:1:2, in cells of 145 atoms, cooled at 30 K/ps", "note": "Over 17 of 18 sites, with a standard error of about 0.12. It leaves out any site whose level is buried in the valence band in one of these methods, and so may be too shallow. At 9 of those 17 sites it rests on a form that is shallow in r²SCAN, with a filled level over the conduction edge or within 0.3 eV of it, and half or more of such forms ionised in a larger cell of an In–Ga–Zn oxide.", "r²SCAN": -0.19, "HSE06": -0.73, "DD-PBE0": -1.44, "HISS": -1.21, "HSE06, relaxed": -0.89}], "agreement": {"margin": 0.18, "all methods": {"on_each_member's_sign": {"agree": 1, "disagree": 0, "too_close_to_tell": 1}, "on_each_pair's_order": {"agree": 0, "disagree": 0, "too_close_to_tell": 1}}, "HSE06 against r²SCAN": {"on_each_member's_sign": {"agree": 1, "disagree": 0, "too_close_to_tell": 1}, "on_each_pair's_order": {"agree": 0, "disagree": 0, "too_close_to_tell": 1}, "mean_difference": -0.545, "mean_absolute_difference_as_percent_of_the_mean_size": null, "mean_absolute_difference_in_changes_between_members_as_percent_of_their_mean_size": null}, "DD-PBE0 against r²SCAN": {"on_each_member's_sign": {"agree": 1, "disagree": 0, "too_close_to_tell": 1}, "on_each_pair's_order": {"agree": 0, "disagree": 0, "too_close_to_tell": 1}, "mean_difference": -1.23, "mean_absolute_difference_as_percent_of_the_mean_size": null, "mean_absolute_difference_in_changes_between_members_as_percent_of_their_mean_size": null}, "HISS against r²SCAN": {"on_each_member's_sign": {"agree": 1, "disagree": 0, "too_close_to_tell": 1}, "on_each_pair's_order": {"agree": 0, "disagree": 0, "too_close_to_tell": 1}, "mean_difference": -1.05, "mean_absolute_difference_as_percent_of_the_mean_size": null, "mean_absolute_difference_in_changes_between_members_as_percent_of_their_mean_size": null}, "HSE06, relaxed against r²SCAN": {"on_each_member's_sign": {"agree": 1, "disagree": 0, "too_close_to_tell": 1}, "on_each_pair's_order": {"agree": 0, "disagree": 0, "too_close_to_tell": 1}, "mean_difference": -0.69, "mean_absolute_difference_as_percent_of_the_mean_size": null, "mean_absolute_difference_in_changes_between_members_as_percent_of_their_mean_size": null}}}, {"quantity": "the mean over sites of the level (+1/−1) from the conduction edge with H⁻ alone at −1, in eV", "methods_and_checks": ["Plane-wave PAW DFT, in periodic amorphous cells of 52 to 72 metal atoms that a learned potential quenched and r²SCAN relaxed. r²SCAN found the structures, and the hybrids are single points there. DD-PBE0 has 1/ε∞ of exact exchange, and HISS is a double range-separated hybrid. \"HSE06, relaxed\" is no single point, but has each structure converged again in HSE06. At each charge DFT relaxed starting structures about the site, and for a full shell that stayed there a learned potential proposed more. The lowest form at the site was taken, which needn't be the lowest in the cell. Where hops were searched, it then settled, step by step, into any lower minimum that it reaches with its electrons kept, either over less than 0.2 eV or, if that minimum is no hop away, by a way no higher than its lowest hop. Values are for the settled form unless they say otherwise. H was searched throughout one sphere, of radius 3.5 Å about an O, so its forms lie at different places. At +1 it's a hydroxyl. At −1 it was searched as H⁻ on metal, and separately as a hydroxyl beside two electrons that metals trap within 4.2 Å of the H, and a level takes the lower of those in each method unless it says otherwise. That second search mostly began by drawing two metals together as the O between them made way, or by making room for a lone pair on any Sn, Sb or Ge. It had no learned potential, hops or settling, so how fast its form arises is unknown, and charge 0 wasn't started from it. A formation energy has the Fermi level at the conduction edge, counts O from ½O₂ and H from ½H₂ at rest, and has Kumagai and Oba's correction for a charge's images. A level (q/q′) is the Fermi level at which those charges tie. Levels are counted from the same method's conduction edge in the perfect cell, with its atoms at rest, so a negative one is in the gap and a positive one in the band. A site that has no such form, as one that traps nothing, has no value. Two sites of a cell that give the same values, as where they lead to one form, count once. The methods share their sites, so they can agree on a difference that is only the sites' scatter, and the margin is only about one standard error of a difference. A random sample of defects was repeated, across some tens of amorphous oxides of In or Sn with various other cations. From each method's conduction edge, 136 levels lay on average 0.53 eV higher in r²SCAN than in the RPA with G₀W₀'s edge, and 0.38 higher in HSE06 (20 and 14% of G₀W₀'s gap). DD-PBE0's and HISS's differed from the RPA's by 2 and 4% of it (root mean squares), though their gaps are 19 and 23% wider. None of those was a one-electron level, or that of a hydroxyl's own search. Shallow forms may ionise in a larger cell. Nothing that this method gives for defects in this film has been checked against measurements. Against six measured amorphous oxides with Sn or Mg, HSE06's gaps were on average 31% too narrow, and HISS's and DD-PBE0's 12 and 15% off (root mean squares). What follows is of the same method in oxides of In, Ga and Zn alone. We found no measured thermodynamic level or formation energy of this defect in an amorphous film, so those and their trends with composition are unchecked. r²SCAN and HSE06 make H a shallow donor in crystalline ZnO, In₂O₃ and β-Ga₂O₃, as H or muonium is observed to be, while DD-PBE0 and HISS put its (+1/−1) level 0.3 eV under β-Ga₂O₃'s conduction edge. In dense amorphous InGaZnO₄ each method makes the lowest H⁺ stabler than the lowest H⁻ up to the conduction edge, in all eight cells, and in HSE06 no neutral atom was stable at any of 58 sites, as measured carriers and muons imply. A hydroxyl beside two trapped electrons, which was searched after that check, is stabler than the cell's lowest H⁺ at the edge in one of them in DD-PBE0 and HISS, and in none in r²SCAN or HSE06. With no bar set, H⁻'s filled level there (at the 50 or so sites where it stood out from the valence band) was on average 27% shallower in HSE06 than a measured state that grows with H but may be OH's, and 3 to 6% deeper in HISS and DD-PBE0. Five of hydrogen's harmonic wavenumbers in crystalline ZnO and In₂O₃ were 5.3% from measured ones in r²SCAN (root mean square, with the stretches' anharmonicity taken out), which just misses our bar of 5%. HSE06's gap of amorphous InGaZnO₄ is 21% under measured ones, and DD-PBE0's and HISS's are 8 to 9% over."], "members": [{"member": "In:Sn:Zn = 3:1:2, in cells of 145 atoms, cooled at 30 K/ps", "note": "Over 18 of 18 sites, with a standard error of about 0.04.", "r²SCAN": 1.36, "HSE06": 1.23, "DD-PBE0": 0.92, "HISS": 0.85, "HSE06, relaxed": 1.19}, {"member": "In:Ga:Sn:Zn = 2:1:1:2, in cells of 145 atoms, cooled at 30 K/ps", "note": "Over 18 of 18 sites, with a standard error of about 0.04.", "r²SCAN": 1.23, "HSE06": 1.09, "DD-PBE0": 0.75, "HISS": 0.69, "HSE06, relaxed": 1.05}], "agreement": {"margin": 0.06, "all methods": {"on_each_member's_sign": {"agree": 2, "disagree": 0}, "on_each_pair's_order": {"agree": 1, "disagree": 0}}, "HSE06 against r²SCAN": {"on_each_member's_sign": {"agree": 2, "disagree": 0}, "on_each_pair's_order": {"agree": 1, "disagree": 0}, "mean_difference": -0.135, "mean_absolute_difference_as_percent_of_the_mean_size": 10.4, "mean_absolute_difference_in_changes_between_members_as_percent_of_their_mean_size": 7.7}, "DD-PBE0 against r²SCAN": {"on_each_member's_sign": {"agree": 2, "disagree": 0}, "on_each_pair's_order": {"agree": 1, "disagree": 0}, "mean_difference": -0.46, "mean_absolute_difference_as_percent_of_the_mean_size": 35.5, "mean_absolute_difference_in_changes_between_members_as_percent_of_their_mean_size": 30.8}, "HISS against r²SCAN": {"on_each_member's_sign": {"agree": 2, "disagree": 0}, "on_each_pair's_order": {"agree": 1, "disagree": 0}, "mean_difference": -0.525, "mean_absolute_difference_as_percent_of_the_mean_size": 40.5, "mean_absolute_difference_in_changes_between_members_as_percent_of_their_mean_size": 23.1}, "HSE06, relaxed against r²SCAN": {"on_each_member's_sign": {"agree": 2, "disagree": 0}, "on_each_pair's_order": {"agree": 1, "disagree": 0}, "mean_difference": -0.175, "mean_absolute_difference_as_percent_of_the_mean_size": 13.5, "mean_absolute_difference_in_changes_between_members_as_percent_of_their_mean_size": 7.7}}}, {"quantity": "the mean over sites of the formation energy at charge −1 with H⁻ alone, in eV", "methods_and_checks": ["Plane-wave PAW DFT, in periodic amorphous cells of 52 to 72 metal atoms that a learned potential quenched and r²SCAN relaxed. r²SCAN found the structures, and the hybrids are single points there. DD-PBE0 has 1/ε∞ of exact exchange, and HISS is a double range-separated hybrid. \"HSE06, relaxed\" is no single point, but has each structure converged again in HSE06. At each charge DFT relaxed starting structures about the site, and for a full shell that stayed there a learned potential proposed more. The lowest form at the site was taken, which needn't be the lowest in the cell. Where hops were searched, it then settled, step by step, into any lower minimum that it reaches with its electrons kept, either over less than 0.2 eV or, if that minimum is no hop away, by a way no higher than its lowest hop. Values are for the settled form unless they say otherwise. H was searched throughout one sphere, of radius 3.5 Å about an O, so its forms lie at different places. At +1 it's a hydroxyl. At −1 it was searched as H⁻ on metal, and separately as a hydroxyl beside two electrons that metals trap within 4.2 Å of the H, and a level takes the lower of those in each method unless it says otherwise. That second search mostly began by drawing two metals together as the O between them made way, or by making room for a lone pair on any Sn, Sb or Ge. It had no learned potential, hops or settling, so how fast its form arises is unknown, and charge 0 wasn't started from it. A formation energy has the Fermi level at the conduction edge, counts O from ½O₂ and H from ½H₂ at rest, and has Kumagai and Oba's correction for a charge's images. A level (q/q′) is the Fermi level at which those charges tie. Levels are counted from the same method's conduction edge in the perfect cell, with its atoms at rest, so a negative one is in the gap and a positive one in the band. A site that has no such form, as one that traps nothing, has no value. Two sites of a cell that give the same values, as where they lead to one form, count once. The methods share their sites, so they can agree on a difference that is only the sites' scatter, and the margin is only about one standard error of a difference. A random sample of defects was repeated, across some tens of amorphous oxides of In or Sn with various other cations. From each method's conduction edge, 136 levels lay on average 0.53 eV higher in r²SCAN than in the RPA with G₀W₀'s edge, and 0.38 higher in HSE06 (20 and 14% of G₀W₀'s gap). DD-PBE0's and HISS's differed from the RPA's by 2 and 4% of it (root mean squares), though their gaps are 19 and 23% wider. None of those was a one-electron level, or that of a hydroxyl's own search. Shallow forms may ionise in a larger cell. Nothing that this method gives for defects in this film has been checked against measurements. Against six measured amorphous oxides with Sn or Mg, HSE06's gaps were on average 31% too narrow, and HISS's and DD-PBE0's 12 and 15% off (root mean squares). What follows is of the same method in oxides of In, Ga and Zn alone. We found no measured thermodynamic level or formation energy of this defect in an amorphous film, so those and their trends with composition are unchecked. r²SCAN and HSE06 make H a shallow donor in crystalline ZnO, In₂O₃ and β-Ga₂O₃, as H or muonium is observed to be, while DD-PBE0 and HISS put its (+1/−1) level 0.3 eV under β-Ga₂O₃'s conduction edge. In dense amorphous InGaZnO₄ each method makes the lowest H⁺ stabler than the lowest H⁻ up to the conduction edge, in all eight cells, and in HSE06 no neutral atom was stable at any of 58 sites, as measured carriers and muons imply. A hydroxyl beside two trapped electrons, which was searched after that check, is stabler than the cell's lowest H⁺ at the edge in one of them in DD-PBE0 and HISS, and in none in r²SCAN or HSE06. With no bar set, H⁻'s filled level there (at the 50 or so sites where it stood out from the valence band) was on average 27% shallower in HSE06 than a measured state that grows with H but may be OH's, and 3 to 6% deeper in HISS and DD-PBE0. Five of hydrogen's harmonic wavenumbers in crystalline ZnO and In₂O₃ were 5.3% from measured ones in r²SCAN (root mean square, with the stretches' anharmonicity taken out), which just misses our bar of 5%. HSE06's gap of amorphous InGaZnO₄ is 21% under measured ones, and DD-PBE0's and HISS's are 8 to 9% over."], "members": [{"member": "In:Sn:Zn = 3:1:2, in cells of 145 atoms, cooled at 30 K/ps", "note": "Over 18 of 18 sites, with a standard error of about 0.06.", "r²SCAN": 1.46, "HSE06": 1.35, "DD-PBE0": 1.04, "HISS": 0.95, "HSE06, relaxed": 1.31}, {"member": "In:Ga:Sn:Zn = 2:1:1:2, in cells of 145 atoms, cooled at 30 K/ps", "note": "Over 18 of 18 sites, with a standard error of about 0.07.", "r²SCAN": 1.43, "HSE06": 1.28, "DD-PBE0": 0.93, "HISS": 0.81, "HSE06, relaxed": 1.23}], "agreement": {"margin": 0.1, "all methods": {"on_each_member's_sign": {"agree": 2, "disagree": 0}, "on_each_pair's_order": {"agree": 0, "disagree": 0, "too_close_to_tell": 1}}, "HSE06 against r²SCAN": {"on_each_member's_sign": {"agree": 2, "disagree": 0}, "on_each_pair's_order": {"agree": 0, "disagree": 0, "too_close_to_tell": 1}, "mean_difference": -0.13, "mean_absolute_difference_as_percent_of_the_mean_size": 9.0, "mean_absolute_difference_in_changes_between_members_as_percent_of_their_mean_size": null}, "DD-PBE0 against r²SCAN": {"on_each_member's_sign": {"agree": 2, "disagree": 0}, "on_each_pair's_order": {"agree": 0, "disagree": 0, "too_close_to_tell": 1}, "mean_difference": -0.46, "mean_absolute_difference_as_percent_of_the_mean_size": 31.8, "mean_absolute_difference_in_changes_between_members_as_percent_of_their_mean_size": null}, "HISS against r²SCAN": {"on_each_member's_sign": {"agree": 2, "disagree": 0}, "on_each_pair's_order": {"agree": 0, "disagree": 0, "too_close_to_tell": 1}, "mean_difference": -0.565, "mean_absolute_difference_as_percent_of_the_mean_size": 39.1, "mean_absolute_difference_in_changes_between_members_as_percent_of_their_mean_size": null}, "HSE06, relaxed against r²SCAN": {"on_each_member's_sign": {"agree": 2, "disagree": 0}, "on_each_pair's_order": {"agree": 0, "disagree": 0, "too_close_to_tell": 1}, "mean_difference": -0.175, "mean_absolute_difference_as_percent_of_the_mean_size": 12.1, "mean_absolute_difference_in_changes_between_members_as_percent_of_their_mean_size": null}}}, {"quantity": "the mean over sites of the energy at charge −1 of the hydroxyl beside trapped electrons, over H⁻'s, in eV", "methods_and_checks": ["Plane-wave PAW DFT, in periodic amorphous cells of 52 to 72 metal atoms that a learned potential quenched and r²SCAN relaxed. r²SCAN found the structures, and the hybrids are single points there. DD-PBE0 has 1/ε∞ of exact exchange, and HISS is a double range-separated hybrid. \"HSE06, relaxed\" is no single point, but has each structure converged again in HSE06. At each charge DFT relaxed starting structures about the site, and for a full shell that stayed there a learned potential proposed more. The lowest form at the site was taken, which needn't be the lowest in the cell. Where hops were searched, it then settled, step by step, into any lower minimum that it reaches with its electrons kept, either over less than 0.2 eV or, if that minimum is no hop away, by a way no higher than its lowest hop. Values are for the settled form unless they say otherwise. H was searched throughout one sphere, of radius 3.5 Å about an O, so its forms lie at different places. At +1 it's a hydroxyl. At −1 it was searched as H⁻ on metal, and separately as a hydroxyl beside two electrons that metals trap within 4.2 Å of the H, and a level takes the lower of those in each method unless it says otherwise. That second search mostly began by drawing two metals together as the O between them made way, or by making room for a lone pair on any Sn, Sb or Ge. It had no learned potential, hops or settling, so how fast its form arises is unknown, and charge 0 wasn't started from it. A formation energy has the Fermi level at the conduction edge, counts O from ½O₂ and H from ½H₂ at rest, and has Kumagai and Oba's correction for a charge's images. A level (q/q′) is the Fermi level at which those charges tie. Levels are counted from the same method's conduction edge in the perfect cell, with its atoms at rest, so a negative one is in the gap and a positive one in the band. A site that has no such form, as one that traps nothing, has no value. Two sites of a cell that give the same values, as where they lead to one form, count once. The methods share their sites, so they can agree on a difference that is only the sites' scatter, and the margin is only about one standard error of a difference. A random sample of defects was repeated, across some tens of amorphous oxides of In or Sn with various other cations. From each method's conduction edge, 136 levels lay on average 0.53 eV higher in r²SCAN than in the RPA with G₀W₀'s edge, and 0.38 higher in HSE06 (20 and 14% of G₀W₀'s gap). DD-PBE0's and HISS's differed from the RPA's by 2 and 4% of it (root mean squares), though their gaps are 19 and 23% wider. None of those was a one-electron level, or that of a hydroxyl's own search. Shallow forms may ionise in a larger cell. Nothing that this method gives for defects in this film has been checked against measurements. Against six measured amorphous oxides with Sn or Mg, HSE06's gaps were on average 31% too narrow, and HISS's and DD-PBE0's 12 and 15% off (root mean squares). What follows is of the same method in oxides of In, Ga and Zn alone. We found no measured thermodynamic level or formation energy of this defect in an amorphous film, so those and their trends with composition are unchecked. r²SCAN and HSE06 make H a shallow donor in crystalline ZnO, In₂O₃ and β-Ga₂O₃, as H or muonium is observed to be, while DD-PBE0 and HISS put its (+1/−1) level 0.3 eV under β-Ga₂O₃'s conduction edge. In dense amorphous InGaZnO₄ each method makes the lowest H⁺ stabler than the lowest H⁻ up to the conduction edge, in all eight cells, and in HSE06 no neutral atom was stable at any of 58 sites, as measured carriers and muons imply. A hydroxyl beside two trapped electrons, which was searched after that check, is stabler than the cell's lowest H⁺ at the edge in one of them in DD-PBE0 and HISS, and in none in r²SCAN or HSE06. With no bar set, H⁻'s filled level there (at the 50 or so sites where it stood out from the valence band) was on average 27% shallower in HSE06 than a measured state that grows with H but may be OH's, and 3 to 6% deeper in HISS and DD-PBE0. Five of hydrogen's harmonic wavenumbers in crystalline ZnO and In₂O₃ were 5.3% from measured ones in r²SCAN (root mean square, with the stretches' anharmonicity taken out), which just misses our bar of 5%. HSE06's gap of amorphous InGaZnO₄ is 21% under measured ones, and DD-PBE0's and HISS's are 8 to 9% over."], "members": [{"member": "In:Sn:Zn = 3:1:2, in cells of 145 atoms, cooled at 30 K/ps", "note": "Over 16 of 18 sites, with a standard error of about 0.10. At 11 of those 16 sites it rests on a form that is shallow in r²SCAN, with a filled level over the conduction edge or within 0.3 eV of it, and half or more of such forms ionised in a larger cell of an In–Ga–Zn oxide.", "r²SCAN": -0.59, "HSE06": -0.7, "DD-PBE0": -0.69, "HISS": -0.59, "HSE06, relaxed": -0.71}, {"member": "In:Ga:Sn:Zn = 2:1:1:2, in cells of 145 atoms, cooled at 30 K/ps", "note": "Over 17 of 18 sites, with a standard error of about 0.10. At 9 of those 17 sites it rests on a form that is shallow in r²SCAN, with a filled level over the conduction edge or within 0.3 eV of it, and half or more of such forms ionised in a larger cell of an In–Ga–Zn oxide.", "r²SCAN": -0.53, "HSE06": -0.58, "DD-PBE0": -0.56, "HISS": -0.4, "HSE06, relaxed": -0.59}], "agreement": {"margin": 0.14, "all methods": {"on_each_member's_sign": {"agree": 2, "disagree": 0}, "on_each_pair's_order": {"agree": 0, "disagree": 0, "too_close_to_tell": 1}}, "HSE06 against r²SCAN": {"on_each_member's_sign": {"agree": 2, "disagree": 0}, "on_each_pair's_order": {"agree": 0, "disagree": 0, "too_close_to_tell": 1}, "mean_difference": -0.08, "mean_absolute_difference_as_percent_of_the_mean_size": 14.3, "mean_absolute_difference_in_changes_between_members_as_percent_of_their_mean_size": null}, "DD-PBE0 against r²SCAN": {"on_each_member's_sign": {"agree": 2, "disagree": 0}, "on_each_pair's_order": {"agree": 0, "disagree": 0, "too_close_to_tell": 1}, "mean_difference": -0.065, "mean_absolute_difference_as_percent_of_the_mean_size": 11.6, "mean_absolute_difference_in_changes_between_members_as_percent_of_their_mean_size": null}, "HISS against r²SCAN": {"on_each_member's_sign": {"agree": 2, "disagree": 0}, "on_each_pair's_order": {"agree": 0, "disagree": 0, "too_close_to_tell": 1}, "mean_difference": 0.065, "mean_absolute_difference_as_percent_of_the_mean_size": 11.6, "mean_absolute_difference_in_changes_between_members_as_percent_of_their_mean_size": null}, "HSE06, relaxed against r²SCAN": {"on_each_member's_sign": {"agree": 2, "disagree": 0}, "on_each_pair's_order": {"agree": 0, "disagree": 0, "too_close_to_tell": 1}, "mean_difference": -0.09, "mean_absolute_difference_as_percent_of_the_mean_size": 16.1, "mean_absolute_difference_in_changes_between_members_as_percent_of_their_mean_size": null}}}, {"quantity": "the mean over sites of the barrier of the lowest hop found at charge +1 (the proton moves to another O), in eV", "methods_and_checks": ["Plane-wave PAW DFT, in periodic amorphous cells of 52 to 72 metal atoms that a learned potential quenched and r²SCAN relaxed. r²SCAN found the structures, and the hybrids are single points there. DD-PBE0 has 1/ε∞ of exact exchange, and HISS is a double range-separated hybrid. \"HSE06, relaxed\" is no single point, but has each structure converged again in HSE06. At each charge DFT relaxed starting structures about the site, and for a full shell that stayed there a learned potential proposed more. The lowest form at the site was taken, which needn't be the lowest in the cell. Where hops were searched, it then settled, step by step, into any lower minimum that it reaches with its electrons kept, either over less than 0.2 eV or, if that minimum is no hop away, by a way no higher than its lowest hop. Values are for the settled form unless they say otherwise. H was searched throughout one sphere, of radius 3.5 Å about an O, so its forms lie at different places. At +1 it's a hydroxyl. At −1 it was searched as H⁻ on metal, and separately as a hydroxyl beside two electrons that metals trap within 4.2 Å of the H, and a level takes the lower of those in each method unless it says otherwise. That second search mostly began by drawing two metals together as the O between them made way, or by making room for a lone pair on any Sn, Sb or Ge. It had no learned potential, hops or settling, so how fast its form arises is unknown, and charge 0 wasn't started from it. A hop moves an O or H by over 1.5 Å to another site, or changes what an H is bonded to. It keeps any trapped electrons at every minimum and saddle on its way, and in r²SCAN has a barrier back of at least 0.15 eV. Its barrier is r²SCAN's highest saddle over the start, with no zero-point energy or correction for images. Where it has several, those within 0.1 eV of that one were tested too, and some lower ones, as where its prefactor is large. Its rate adds the waiting time over any of them that lengthens the wait by a quarter or more in some method. An untested one may still be the slowest. A rate is along that one way, and counts no time in any minimum but the start. A hop's end may fall further. A single hop may be undone, so these aren't the activation energies of diffusion. A hop is a site's lowest of its sort in r²SCAN, even where the defect would sooner ionise. A site has no value where none of that sort was converged, and may have none where its search suggests a lower one, so those that have one needn't be typical. Nor has it one in a method in which the hop is shallow, with a filled level at its start or a counted saddle over the conduction edge or within 0.3 eV of it. Two sites of a cell that give the same values, as where they lead to one form, count once. The methods share their sites, so they can agree on a difference that is only the sites' scatter, and the margin is only about one standard error of a difference. A random sample of defects was repeated, across some tens of amorphous oxides of In or Sn with various other cations. Against the RPA at the same structures, 227 barriers differed by 14% of their mean in r²SCAN, 8% in HSE06, 7% in DD-PBE0 and 18% in HISS (root mean squares). On average r²SCAN's were 7% lower, and HISS's 7% higher. The following tests are of the same methods in amorphous In–Ga–Zn oxides, and not in this film. Converged again in cells eight times as large, in r²SCAN at the lower cutoff, 61 barriers moved by 0.10 eV (root mean square; 12% of their mean), and most where the defect rearranges the film widely. Nine more had saddles whose filled level lay over r²SCAN's conduction edge or within 0.3 eV of it, and at least four of those ionised. Even with their electrons kept at the defect, the nine fell by 25% on average (17% in HSE06 at those structures), and two by over 75%. Nothing that this method gives for defects in this film has been checked against measurements. Against six measured amorphous oxides with Sn or Mg, HSE06's gaps were on average 31% too narrow, and HISS's and DD-PBE0's 12 and 15% off (root mean squares). What follows is of the same method in oxides of In, Ga and Zn alone. We found no measurement of single hops in a film, or of H⁻'s, so only H⁺'s long-range diffusion was tested. For H⁺ in crystalline In₂O₃, HSE06's diffusivity at 450 °C was 6 times the measured one, within our bar of 30 times, but its activation energy was 44% (0.21 eV) too high, which misses our bar of 25%. In amorphous InGaZnO₄, HSE06's diffusivity (a geometric mean of eight cells) was off from four measured ones by a factor of 12 (from the logarithms' root mean square), within the bar of 30, being about 12 times too low at 100 °C and 19 times too high at 400. Its activation energy was 54% (0.44 eV) over the slope through those four, which misses the bar of 25%, and the other methods' were 46 to 68% over. The search was widened after the first comparison, in which HSE06 had a factor of 14 and 61%. The four are from one study, by way of a later paper's figure, of films rich in H whose ratio we took to be 1:1:1, and don't lie on one line: deuterium's slope up to 200 °C is 0.89 eV, and H's from 300 °C is 1.29. In crystalline ZnO, where we set no bar as measured slopes disagree, HSE06's diffusivity at 300 °C was about 85 times two measured ones, which traps may lower. Models of films' anneals and transistors' drift that were built on like calculations have missed their tests against measurements."], "members": [{"member": "In:Sn:Zn = 3:1:2, in cells of 145 atoms, cooled at 30 K/ps", "note": "Over 16 of 18 sites, with a standard error of about 0.05.", "r²SCAN": 0.56, "HSE06": 0.56, "DD-PBE0": 0.57, "HISS": 0.6, "HSE06, relaxed": 0.56}, {"member": "In:Ga:Sn:Zn = 2:1:1:2, in cells of 145 atoms, cooled at 30 K/ps", "note": "Over 17 of 18 sites, with a standard error of about 0.06.", "r²SCAN": 0.67, "HSE06": 0.69, "DD-PBE0": 0.7, "HISS": 0.76, "HSE06, relaxed": 0.7}], "agreement": {"margin": 0.08, "all methods": {"on_each_member's_sign": {"agree": 2, "disagree": 0}, "on_each_pair's_order": {"agree": 1, "disagree": 0}}, "HSE06 against r²SCAN": {"on_each_member's_sign": {"agree": 2, "disagree": 0}, "on_each_pair's_order": {"agree": 1, "disagree": 0}, "mean_difference": 0.01, "mean_absolute_difference_as_percent_of_the_mean_size": 1.6, "mean_absolute_difference_in_changes_between_members_as_percent_of_their_mean_size": 18.2}, "DD-PBE0 against r²SCAN": {"on_each_member's_sign": {"agree": 2, "disagree": 0}, "on_each_pair's_order": {"agree": 1, "disagree": 0}, "mean_difference": 0.02, "mean_absolute_difference_as_percent_of_the_mean_size": 3.3, "mean_absolute_difference_in_changes_between_members_as_percent_of_their_mean_size": 18.2}, "HISS against r²SCAN": {"on_each_member's_sign": {"agree": 2, "disagree": 0}, "on_each_pair's_order": {"agree": 1, "disagree": 0}, "mean_difference": 0.065, "mean_absolute_difference_as_percent_of_the_mean_size": 10.6, "mean_absolute_difference_in_changes_between_members_as_percent_of_their_mean_size": 45.5}, "HSE06, relaxed against r²SCAN": {"on_each_member's_sign": {"agree": 2, "disagree": 0}, "on_each_pair's_order": {"agree": 1, "disagree": 0}, "mean_difference": 0.015, "mean_absolute_difference_as_percent_of_the_mean_size": 2.4, "mean_absolute_difference_in_changes_between_members_as_percent_of_their_mean_size": 27.3}}}, {"quantity": "the mean over sites of log10 of the rate per second of the lowest hop found at charge +1 (the proton moves to another O), at 400 °C", "methods_and_checks": ["Plane-wave PAW DFT, in periodic amorphous cells of 52 to 72 metal atoms that a learned potential quenched and r²SCAN relaxed. r²SCAN found the structures, and the hybrids are single points there. DD-PBE0 has 1/ε∞ of exact exchange, and HISS is a double range-separated hybrid. \"HSE06, relaxed\" is no single point, but has each structure converged again in HSE06. At each charge DFT relaxed starting structures about the site, and for a full shell that stayed there a learned potential proposed more. The lowest form at the site was taken, which needn't be the lowest in the cell. Where hops were searched, it then settled, step by step, into any lower minimum that it reaches with its electrons kept, either over less than 0.2 eV or, if that minimum is no hop away, by a way no higher than its lowest hop. Values are for the settled form unless they say otherwise. H was searched throughout one sphere, of radius 3.5 Å about an O, so its forms lie at different places. At +1 it's a hydroxyl. At −1 it was searched as H⁻ on metal, and separately as a hydroxyl beside two electrons that metals trap within 4.2 Å of the H, and a level takes the lower of those in each method unless it says otherwise. That second search mostly began by drawing two metals together as the O between them made way, or by making room for a lone pair on any Sn, Sb or Ge. It had no learned potential, hops or settling, so how fast its form arises is unknown, and charge 0 wasn't started from it. A hop moves an O or H by over 1.5 Å to another site, or changes what an H is bonded to. It keeps any trapped electrons at every minimum and saddle on its way, and in r²SCAN has a barrier back of at least 0.15 eV. Its barrier is r²SCAN's highest saddle over the start, with no zero-point energy or correction for images. Where it has several, those within 0.1 eV of that one were tested too, and some lower ones, as where its prefactor is large. Its rate adds the waiting time over any of them that lengthens the wait by a quarter or more in some method. An untested one may still be the slowest. A rate is along that one way, and counts no time in any minimum but the start. A hop's end may fall further. A single hop may be undone, so these aren't the activation energies of diffusion. A hop is a site's lowest of its sort in r²SCAN, even where the defect would sooner ionise. A site has no value where none of that sort was converged, and may have none where its search suggests a lower one, so those that have one needn't be typical. Nor has it one in a method in which the hop is shallow, with a filled level at its start or a counted saddle over the conduction edge or within 0.3 eV of it. Rates are from harmonic transition-state theory with quantum modes and no thermal expansion, times Skodje and Truhlar's tunnelling factor for a parabolic barrier. A prefactor is one saddle's rate divided by exp(−barrier/kT), so it includes the zero-point energy, which the barrier leaves out. Every method's rate has r²SCAN's prefactor, in which any other mode within 15 cm⁻¹ of zero counts as 15. Two sites of a cell that give the same values, as where they lead to one form, count once. The methods share their sites, so they can agree on a difference that is only the sites' scatter, and the margin is only about one standard error of a difference. A random sample of defects was repeated, across some tens of amorphous oxides of In or Sn with various other cations. Against the RPA at the same structures, 227 barriers differed by 14% of their mean in r²SCAN, 8% in HSE06, 7% in DD-PBE0 and 18% in HISS (root mean squares). On average r²SCAN's were 7% lower, and HISS's 7% higher. The following tests are of the same methods in amorphous In–Ga–Zn oxides, and not in this film. Converged again in cells eight times as large, in r²SCAN at the lower cutoff, 61 barriers moved by 0.10 eV (root mean square; 12% of their mean), and most where the defect rearranges the film widely. Nine more had saddles whose filled level lay over r²SCAN's conduction edge or within 0.3 eV of it, and at least four of those ionised. Even with their electrons kept at the defect, the nine fell by 25% on average (17% in HSE06 at those structures), and two by over 75%. Nothing that this method gives for defects in this film has been checked against measurements. Against six measured amorphous oxides with Sn or Mg, HSE06's gaps were on average 31% too narrow, and HISS's and DD-PBE0's 12 and 15% off (root mean squares). What follows is of the same method in oxides of In, Ga and Zn alone. We found no measurement of single hops in a film, or of H⁻'s, so only H⁺'s long-range diffusion was tested. For H⁺ in crystalline In₂O₃, HSE06's diffusivity at 450 °C was 6 times the measured one, within our bar of 30 times, but its activation energy was 44% (0.21 eV) too high, which misses our bar of 25%. In amorphous InGaZnO₄, HSE06's diffusivity (a geometric mean of eight cells) was off from four measured ones by a factor of 12 (from the logarithms' root mean square), within the bar of 30, being about 12 times too low at 100 °C and 19 times too high at 400. Its activation energy was 54% (0.44 eV) over the slope through those four, which misses the bar of 25%, and the other methods' were 46 to 68% over. The search was widened after the first comparison, in which HSE06 had a factor of 14 and 61%. The four are from one study, by way of a later paper's figure, of films rich in H whose ratio we took to be 1:1:1, and don't lie on one line: deuterium's slope up to 200 °C is 0.89 eV, and H's from 300 °C is 1.29. In crystalline ZnO, where we set no bar as measured slopes disagree, HSE06's diffusivity at 300 °C was about 85 times two measured ones, which traps may lower. Models of films' anneals and transistors' drift that were built on like calculations have missed their tests against measurements."], "members": [{"member": "In:Sn:Zn = 3:1:2, in cells of 145 atoms, cooled at 30 K/ps", "note": "Over 16 of 18 sites, with a standard error of about 0.38.", "r²SCAN": 9.3, "HSE06": 9.2, "DD-PBE0": 9.2, "HISS": 8.8, "HSE06, relaxed": 9.2}, {"member": "In:Ga:Sn:Zn = 2:1:1:2, in cells of 145 atoms, cooled at 30 K/ps", "note": "Over 17 of 18 sites, with a standard error of about 0.37.", "r²SCAN": 8.6, "HSE06": 8.4, "DD-PBE0": 8.4, "HISS": 8.0, "HSE06, relaxed": 8.4}], "agreement": {"margin": 0.53, "all methods": {"on_each_member's_sign": {"agree": 2, "disagree": 0}, "on_each_pair's_order": {"agree": 1, "disagree": 0}}, "HSE06 against r²SCAN": {"on_each_member's_sign": {"agree": 2, "disagree": 0}, "on_each_pair's_order": {"agree": 1, "disagree": 0}, "mean_difference": -0.15, "mean_absolute_difference_as_percent_of_the_mean_size": 1.7, "mean_absolute_difference_in_changes_between_members_as_percent_of_their_mean_size": 14.3}, "DD-PBE0 against r²SCAN": {"on_each_member's_sign": {"agree": 2, "disagree": 0}, "on_each_pair's_order": {"agree": 1, "disagree": 0}, "mean_difference": -0.15, "mean_absolute_difference_as_percent_of_the_mean_size": 1.7, "mean_absolute_difference_in_changes_between_members_as_percent_of_their_mean_size": 14.3}, "HISS against r²SCAN": {"on_each_member's_sign": {"agree": 2, "disagree": 0}, "on_each_pair's_order": {"agree": 1, "disagree": 0}, "mean_difference": -0.55, "mean_absolute_difference_as_percent_of_the_mean_size": 6.1, "mean_absolute_difference_in_changes_between_members_as_percent_of_their_mean_size": 14.3}, "HSE06, relaxed against r²SCAN": {"on_each_member's_sign": {"agree": 2, "disagree": 0}, "on_each_pair's_order": {"agree": 1, "disagree": 0}, "mean_difference": -0.15, "mean_absolute_difference_as_percent_of_the_mean_size": 1.7, "mean_absolute_difference_in_changes_between_members_as_percent_of_their_mean_size": 14.3}}}, {"quantity": "the mean over sites of the barrier of the lowest hop found at charge −1 (H moves among the metals), in eV", "methods_and_checks": ["Plane-wave PAW DFT, in periodic amorphous cells of 52 to 72 metal atoms that a learned potential quenched and r²SCAN relaxed. r²SCAN found the structures, and the hybrids are single points there. DD-PBE0 has 1/ε∞ of exact exchange, and HISS is a double range-separated hybrid. \"HSE06, relaxed\" is no single point, but has each structure converged again in HSE06. At each charge DFT relaxed starting structures about the site, and for a full shell that stayed there a learned potential proposed more. The lowest form at the site was taken, which needn't be the lowest in the cell. Where hops were searched, it then settled, step by step, into any lower minimum that it reaches with its electrons kept, either over less than 0.2 eV or, if that minimum is no hop away, by a way no higher than its lowest hop. Values are for the settled form unless they say otherwise. H was searched throughout one sphere, of radius 3.5 Å about an O, so its forms lie at different places. At +1 it's a hydroxyl. At −1 it was searched as H⁻ on metal, and separately as a hydroxyl beside two electrons that metals trap within 4.2 Å of the H, and a level takes the lower of those in each method unless it says otherwise. That second search mostly began by drawing two metals together as the O between them made way, or by making room for a lone pair on any Sn, Sb or Ge. It had no learned potential, hops or settling, so how fast its form arises is unknown, and charge 0 wasn't started from it. A hop moves an O or H by over 1.5 Å to another site, or changes what an H is bonded to. It keeps any trapped electrons at every minimum and saddle on its way, and in r²SCAN has a barrier back of at least 0.15 eV. Its barrier is r²SCAN's highest saddle over the start, with no zero-point energy or correction for images. Where it has several, those within 0.1 eV of that one were tested too, and some lower ones, as where its prefactor is large. Its rate adds the waiting time over any of them that lengthens the wait by a quarter or more in some method. An untested one may still be the slowest. A rate is along that one way, and counts no time in any minimum but the start. A hop's end may fall further. A single hop may be undone, so these aren't the activation energies of diffusion. A hop is a site's lowest of its sort in r²SCAN, even where the defect would sooner ionise. A site has no value where none of that sort was converged, and may have none where its search suggests a lower one, so those that have one needn't be typical. Nor has it one in a method in which the hop is shallow, with a filled level at its start or a counted saddle over the conduction edge or within 0.3 eV of it. Two sites of a cell that give the same values, as where they lead to one form, count once. The methods share their sites, so they can agree on a difference that is only the sites' scatter, and the margin is only about one standard error of a difference. A random sample of defects was repeated, across some tens of amorphous oxides of In or Sn with various other cations. Against the RPA at the same structures, 227 barriers differed by 14% of their mean in r²SCAN, 8% in HSE06, 7% in DD-PBE0 and 18% in HISS (root mean squares). On average r²SCAN's were 7% lower, and HISS's 7% higher. The following tests are of the same methods in amorphous In–Ga–Zn oxides, and not in this film. Converged again in cells eight times as large, in r²SCAN at the lower cutoff, 61 barriers moved by 0.10 eV (root mean square; 12% of their mean), and most where the defect rearranges the film widely. Nine more had saddles whose filled level lay over r²SCAN's conduction edge or within 0.3 eV of it, and at least four of those ionised. Even with their electrons kept at the defect, the nine fell by 25% on average (17% in HSE06 at those structures), and two by over 75%. Nothing that this method gives for defects in this film has been checked against measurements. Against six measured amorphous oxides with Sn or Mg, HSE06's gaps were on average 31% too narrow, and HISS's and DD-PBE0's 12 and 15% off (root mean squares). What follows is of the same method in oxides of In, Ga and Zn alone. We found no measurement of single hops in a film, or of H⁻'s, so only H⁺'s long-range diffusion was tested. For H⁺ in crystalline In₂O₃, HSE06's diffusivity at 450 °C was 6 times the measured one, within our bar of 30 times, but its activation energy was 44% (0.21 eV) too high, which misses our bar of 25%. In amorphous InGaZnO₄, HSE06's diffusivity (a geometric mean of eight cells) was off from four measured ones by a factor of 12 (from the logarithms' root mean square), within the bar of 30, being about 12 times too low at 100 °C and 19 times too high at 400. Its activation energy was 54% (0.44 eV) over the slope through those four, which misses the bar of 25%, and the other methods' were 46 to 68% over. The search was widened after the first comparison, in which HSE06 had a factor of 14 and 61%. The four are from one study, by way of a later paper's figure, of films rich in H whose ratio we took to be 1:1:1, and don't lie on one line: deuterium's slope up to 200 °C is 0.89 eV, and H's from 300 °C is 1.29. In crystalline ZnO, where we set no bar as measured slopes disagree, HSE06's diffusivity at 300 °C was about 85 times two measured ones, which traps may lower. Models of films' anneals and transistors' drift that were built on like calculations have missed their tests against measurements."], "members": [{"member": "In:Sn:Zn = 3:1:2, in cells of 145 atoms, cooled at 30 K/ps", "note": "Over 17 of 18 sites, with a standard error of about 0.13. In r²SCAN the defect would probably ionise first at 4 of them, and the hop is shallow at 6 of them, where a larger cell would probably lower its barrier.", "HSE06": 0.82, "DD-PBE0": 0.82, "HISS": 0.92, "HSE06, relaxed": 0.81}, {"member": "In:Ga:Sn:Zn = 2:1:1:2, in cells of 145 atoms, cooled at 30 K/ps", "note": "Over 16 of 18 sites, with a standard error of about 0.07. In r²SCAN the defect would probably ionise first at 5 of them.", "r²SCAN": 0.95, "HSE06": 0.98, "DD-PBE0": 0.98, "HISS": 1.08, "HSE06, relaxed": 0.98}], "agreement": {"margin": 0.19, "all methods": {"on_each_member's_sign": {"agree": 2, "disagree": 0}, "on_each_pair's_order": {"agree": 0, "disagree": 0, "too_close_to_tell": 1}}, "DD-PBE0 against HSE06": {"on_each_member's_sign": {"agree": 2, "disagree": 0}, "on_each_pair's_order": {"agree": 0, "disagree": 0, "too_close_to_tell": 1}, "mean_difference": 0.0, "mean_absolute_difference_as_percent_of_the_mean_size": 0.0, "mean_absolute_difference_in_changes_between_members_as_percent_of_their_mean_size": null}, "HISS against HSE06": {"on_each_member's_sign": {"agree": 2, "disagree": 0}, "on_each_pair's_order": {"agree": 0, "disagree": 0, "too_close_to_tell": 1}, "mean_difference": 0.1, "mean_absolute_difference_as_percent_of_the_mean_size": 11.1, "mean_absolute_difference_in_changes_between_members_as_percent_of_their_mean_size": null}, "HSE06, relaxed against HSE06": {"on_each_member's_sign": {"agree": 2, "disagree": 0}, "on_each_pair's_order": {"agree": 0, "disagree": 0, "too_close_to_tell": 1}, "mean_difference": -0.005, "mean_absolute_difference_as_percent_of_the_mean_size": 0.6, "mean_absolute_difference_in_changes_between_members_as_percent_of_their_mean_size": null}}}, {"quantity": "the mean over sites of log10 of the rate per second of the lowest hop found at charge −1 (H moves among the metals), at 400 °C", "methods_and_checks": ["Plane-wave PAW DFT, in periodic amorphous cells of 52 to 72 metal atoms that a learned potential quenched and r²SCAN relaxed. r²SCAN found the structures, and the hybrids are single points there. DD-PBE0 has 1/ε∞ of exact exchange, and HISS is a double range-separated hybrid. \"HSE06, relaxed\" is no single point, but has each structure converged again in HSE06. At each charge DFT relaxed starting structures about the site, and for a full shell that stayed there a learned potential proposed more. The lowest form at the site was taken, which needn't be the lowest in the cell. Where hops were searched, it then settled, step by step, into any lower minimum that it reaches with its electrons kept, either over less than 0.2 eV or, if that minimum is no hop away, by a way no higher than its lowest hop. Values are for the settled form unless they say otherwise. H was searched throughout one sphere, of radius 3.5 Å about an O, so its forms lie at different places. At +1 it's a hydroxyl. At −1 it was searched as H⁻ on metal, and separately as a hydroxyl beside two electrons that metals trap within 4.2 Å of the H, and a level takes the lower of those in each method unless it says otherwise. That second search mostly began by drawing two metals together as the O between them made way, or by making room for a lone pair on any Sn, Sb or Ge. It had no learned potential, hops or settling, so how fast its form arises is unknown, and charge 0 wasn't started from it. A hop moves an O or H by over 1.5 Å to another site, or changes what an H is bonded to. It keeps any trapped electrons at every minimum and saddle on its way, and in r²SCAN has a barrier back of at least 0.15 eV. Its barrier is r²SCAN's highest saddle over the start, with no zero-point energy or correction for images. Where it has several, those within 0.1 eV of that one were tested too, and some lower ones, as where its prefactor is large. Its rate adds the waiting time over any of them that lengthens the wait by a quarter or more in some method. An untested one may still be the slowest. A rate is along that one way, and counts no time in any minimum but the start. A hop's end may fall further. A single hop may be undone, so these aren't the activation energies of diffusion. A hop is a site's lowest of its sort in r²SCAN, even where the defect would sooner ionise. A site has no value where none of that sort was converged, and may have none where its search suggests a lower one, so those that have one needn't be typical. Nor has it one in a method in which the hop is shallow, with a filled level at its start or a counted saddle over the conduction edge or within 0.3 eV of it. Rates are from harmonic transition-state theory with quantum modes and no thermal expansion, times Skodje and Truhlar's tunnelling factor for a parabolic barrier. A prefactor is one saddle's rate divided by exp(−barrier/kT), so it includes the zero-point energy, which the barrier leaves out. Every method's rate has r²SCAN's prefactor, in which any other mode within 15 cm⁻¹ of zero counts as 15. Two sites of a cell that give the same values, as where they lead to one form, count once. The methods share their sites, so they can agree on a difference that is only the sites' scatter, and the margin is only about one standard error of a difference. A random sample of defects was repeated, across some tens of amorphous oxides of In or Sn with various other cations. Against the RPA at the same structures, 227 barriers differed by 14% of their mean in r²SCAN, 8% in HSE06, 7% in DD-PBE0 and 18% in HISS (root mean squares). On average r²SCAN's were 7% lower, and HISS's 7% higher. The following tests are of the same methods in amorphous In–Ga–Zn oxides, and not in this film. Converged again in cells eight times as large, in r²SCAN at the lower cutoff, 61 barriers moved by 0.10 eV (root mean square; 12% of their mean), and most where the defect rearranges the film widely. Nine more had saddles whose filled level lay over r²SCAN's conduction edge or within 0.3 eV of it, and at least four of those ionised. Even with their electrons kept at the defect, the nine fell by 25% on average (17% in HSE06 at those structures), and two by over 75%. Nothing that this method gives for defects in this film has been checked against measurements. Against six measured amorphous oxides with Sn or Mg, HSE06's gaps were on average 31% too narrow, and HISS's and DD-PBE0's 12 and 15% off (root mean squares). What follows is of the same method in oxides of In, Ga and Zn alone. We found no measurement of single hops in a film, or of H⁻'s, so only H⁺'s long-range diffusion was tested. For H⁺ in crystalline In₂O₃, HSE06's diffusivity at 450 °C was 6 times the measured one, within our bar of 30 times, but its activation energy was 44% (0.21 eV) too high, which misses our bar of 25%. In amorphous InGaZnO₄, HSE06's diffusivity (a geometric mean of eight cells) was off from four measured ones by a factor of 12 (from the logarithms' root mean square), within the bar of 30, being about 12 times too low at 100 °C and 19 times too high at 400. Its activation energy was 54% (0.44 eV) over the slope through those four, which misses the bar of 25%, and the other methods' were 46 to 68% over. The search was widened after the first comparison, in which HSE06 had a factor of 14 and 61%. The four are from one study, by way of a later paper's figure, of films rich in H whose ratio we took to be 1:1:1, and don't lie on one line: deuterium's slope up to 200 °C is 0.89 eV, and H's from 300 °C is 1.29. In crystalline ZnO, where we set no bar as measured slopes disagree, HSE06's diffusivity at 300 °C was about 85 times two measured ones, which traps may lower. Models of films' anneals and transistors' drift that were built on like calculations have missed their tests against measurements."], "members": [{"member": "In:Sn:Zn = 3:1:2, in cells of 145 atoms, cooled at 30 K/ps", "note": "Over 16 of 18 sites, with a standard error of about 0.95. In r²SCAN the defect would probably ionise first at 4 of them, and the hop is shallow at 6 of them, where a larger cell would probably lower its barrier. At 1 of the 18 sites the hop is too fast for the theory in some method, and the mean takes its formula's rate all the same, up to kT/h.", "HSE06": 7.3, "DD-PBE0": 7.3, "HISS": 6.6, "HSE06, relaxed": 7.4}, {"member": "In:Ga:Sn:Zn = 2:1:1:2, in cells of 145 atoms, cooled at 30 K/ps", "note": "Over 16 of 18 sites, with a standard error of about 0.48. In r²SCAN the defect would probably ionise first at 5 of them.", "r²SCAN": 6.4, "HSE06": 6.2, "DD-PBE0": 6.1, "HISS": 5.4, "HSE06, relaxed": 6.1}], "agreement": {"margin": 1.34, "all methods": {"on_each_member's_sign": {"agree": 2, "disagree": 0}, "on_each_pair's_order": {"agree": 0, "disagree": 0, "too_close_to_tell": 1}}, "DD-PBE0 against HSE06": {"on_each_member's_sign": {"agree": 2, "disagree": 0}, "on_each_pair's_order": {"agree": 0, "disagree": 0, "too_close_to_tell": 1}, "mean_difference": -0.05, "mean_absolute_difference_as_percent_of_the_mean_size": 0.7, "mean_absolute_difference_in_changes_between_members_as_percent_of_their_mean_size": null}, "HISS against HSE06": {"on_each_member's_sign": {"agree": 2, "disagree": 0}, "on_each_pair's_order": {"agree": 0, "disagree": 0, "too_close_to_tell": 1}, "mean_difference": -0.75, "mean_absolute_difference_as_percent_of_the_mean_size": 11.1, "mean_absolute_difference_in_changes_between_members_as_percent_of_their_mean_size": null}, "HSE06, relaxed against HSE06": {"on_each_member's_sign": {"agree": 2, "disagree": 0}, "on_each_pair's_order": {"agree": 0, "disagree": 0, "too_close_to_tell": 1}, "mean_difference": 0.0, "mean_absolute_difference_as_percent_of_the_mean_size": 1.5, "mean_absolute_difference_in_changes_between_members_as_percent_of_their_mean_size": null}}}, {"quantity": "the mean over sites of the barrier of the lowest hop found at charge −1 (from H on metal to a hydroxyl), in eV", "methods_and_checks": ["Plane-wave PAW DFT, in periodic amorphous cells of 52 to 72 metal atoms that a learned potential quenched and r²SCAN relaxed. r²SCAN found the structures, and the hybrids are single points there. DD-PBE0 has 1/ε∞ of exact exchange, and HISS is a double range-separated hybrid. \"HSE06, relaxed\" is no single point, but has each structure converged again in HSE06. At each charge DFT relaxed starting structures about the site, and for a full shell that stayed there a learned potential proposed more. The lowest form at the site was taken, which needn't be the lowest in the cell. Where hops were searched, it then settled, step by step, into any lower minimum that it reaches with its electrons kept, either over less than 0.2 eV or, if that minimum is no hop away, by a way no higher than its lowest hop. Values are for the settled form unless they say otherwise. H was searched throughout one sphere, of radius 3.5 Å about an O, so its forms lie at different places. At +1 it's a hydroxyl. At −1 it was searched as H⁻ on metal, and separately as a hydroxyl beside two electrons that metals trap within 4.2 Å of the H, and a level takes the lower of those in each method unless it says otherwise. That second search mostly began by drawing two metals together as the O between them made way, or by making room for a lone pair on any Sn, Sb or Ge. It had no learned potential, hops or settling, so how fast its form arises is unknown, and charge 0 wasn't started from it. A hop moves an O or H by over 1.5 Å to another site, or changes what an H is bonded to. It keeps any trapped electrons at every minimum and saddle on its way, and in r²SCAN has a barrier back of at least 0.15 eV. Its barrier is r²SCAN's highest saddle over the start, with no zero-point energy or correction for images. Where it has several, those within 0.1 eV of that one were tested too, and some lower ones, as where its prefactor is large. Its rate adds the waiting time over any of them that lengthens the wait by a quarter or more in some method. An untested one may still be the slowest. A rate is along that one way, and counts no time in any minimum but the start. A hop's end may fall further. A single hop may be undone, so these aren't the activation energies of diffusion. A hop is a site's lowest of its sort in r²SCAN, even where the defect would sooner ionise. A site has no value where none of that sort was converged, and may have none where its search suggests a lower one, so those that have one needn't be typical. Nor has it one in a method in which the hop is shallow, with a filled level at its start or a counted saddle over the conduction edge or within 0.3 eV of it. Two sites of a cell that give the same values, as where they lead to one form, count once. The methods share their sites, so they can agree on a difference that is only the sites' scatter, and the margin is only about one standard error of a difference. A random sample of defects was repeated, across some tens of amorphous oxides of In or Sn with various other cations. Against the RPA at the same structures, 227 barriers differed by 14% of their mean in r²SCAN, 8% in HSE06, 7% in DD-PBE0 and 18% in HISS (root mean squares). On average r²SCAN's were 7% lower, and HISS's 7% higher. The following tests are of the same methods in amorphous In–Ga–Zn oxides, and not in this film. Converged again in cells eight times as large, in r²SCAN at the lower cutoff, 61 barriers moved by 0.10 eV (root mean square; 12% of their mean), and most where the defect rearranges the film widely. Nine more had saddles whose filled level lay over r²SCAN's conduction edge or within 0.3 eV of it, and at least four of those ionised. Even with their electrons kept at the defect, the nine fell by 25% on average (17% in HSE06 at those structures), and two by over 75%. Nothing that this method gives for defects in this film has been checked against measurements. Against six measured amorphous oxides with Sn or Mg, HSE06's gaps were on average 31% too narrow, and HISS's and DD-PBE0's 12 and 15% off (root mean squares). What follows is of the same method in oxides of In, Ga and Zn alone. We found no measurement of single hops in a film, or of H⁻'s, so only H⁺'s long-range diffusion was tested. For H⁺ in crystalline In₂O₃, HSE06's diffusivity at 450 °C was 6 times the measured one, within our bar of 30 times, but its activation energy was 44% (0.21 eV) too high, which misses our bar of 25%. In amorphous InGaZnO₄, HSE06's diffusivity (a geometric mean of eight cells) was off from four measured ones by a factor of 12 (from the logarithms' root mean square), within the bar of 30, being about 12 times too low at 100 °C and 19 times too high at 400. Its activation energy was 54% (0.44 eV) over the slope through those four, which misses the bar of 25%, and the other methods' were 46 to 68% over. The search was widened after the first comparison, in which HSE06 had a factor of 14 and 61%. The four are from one study, by way of a later paper's figure, of films rich in H whose ratio we took to be 1:1:1, and don't lie on one line: deuterium's slope up to 200 °C is 0.89 eV, and H's from 300 °C is 1.29. In crystalline ZnO, where we set no bar as measured slopes disagree, HSE06's diffusivity at 300 °C was about 85 times two measured ones, which traps may lower. Models of films' anneals and transistors' drift that were built on like calculations have missed their tests against measurements."], "members": [{"member": "In:Sn:Zn = 3:1:2, in cells of 145 atoms, cooled at 30 K/ps", "note": "Over 6 of 18 sites, with a standard error of about 0.14. In r²SCAN the defect would probably ionise first at 1 of them, and the hop is shallow at 5 of them, where a larger cell would probably lower its barrier.", "HSE06": 0.84, "DD-PBE0": 0.86, "HISS": 1.03, "HSE06, relaxed": 0.84}, {"member": "In:Ga:Sn:Zn = 2:1:1:2, in cells of 145 atoms, cooled at 30 K/ps", "note": "Over 9 of 18 sites, with a standard error of about 0.12. In r²SCAN the defect would probably ionise first at 1 of them, and the hop is shallow at 5 of them, where a larger cell would probably lower its barrier.", "HSE06": 1.15, "DD-PBE0": 1.17, "HISS": 1.34, "HSE06, relaxed": 1.16}], "agreement": {"margin": 0.19, "all methods": {"on_each_member's_sign": {"agree": 2, "disagree": 0}, "on_each_pair's_order": {"agree": 1, "disagree": 0}}, "DD-PBE0 against HSE06": {"on_each_member's_sign": {"agree": 2, "disagree": 0}, "on_each_pair's_order": {"agree": 1, "disagree": 0}, "mean_difference": 0.02, "mean_absolute_difference_as_percent_of_the_mean_size": 2.0, "mean_absolute_difference_in_changes_between_members_as_percent_of_their_mean_size": 0.0}, "HISS against HSE06": {"on_each_member's_sign": {"agree": 2, "disagree": 0}, "on_each_pair's_order": {"agree": 1, "disagree": 0}, "mean_difference": 0.19, "mean_absolute_difference_as_percent_of_the_mean_size": 19.1, "mean_absolute_difference_in_changes_between_members_as_percent_of_their_mean_size": 0.0}, "HSE06, relaxed against HSE06": {"on_each_member's_sign": {"agree": 2, "disagree": 0}, "on_each_pair's_order": {"agree": 1, "disagree": 0}, "mean_difference": 0.005, "mean_absolute_difference_as_percent_of_the_mean_size": 0.5, "mean_absolute_difference_in_changes_between_members_as_percent_of_their_mean_size": 3.2}}}, {"quantity": "the mean over sites of log10 of the rate per second of the lowest hop found at charge −1 (from H on metal to a hydroxyl), at 400 °C", "methods_and_checks": ["Plane-wave PAW DFT, in periodic amorphous cells of 52 to 72 metal atoms that a learned potential quenched and r²SCAN relaxed. r²SCAN found the structures, and the hybrids are single points there. DD-PBE0 has 1/ε∞ of exact exchange, and HISS is a double range-separated hybrid. \"HSE06, relaxed\" is no single point, but has each structure converged again in HSE06. At each charge DFT relaxed starting structures about the site, and for a full shell that stayed there a learned potential proposed more. The lowest form at the site was taken, which needn't be the lowest in the cell. Where hops were searched, it then settled, step by step, into any lower minimum that it reaches with its electrons kept, either over less than 0.2 eV or, if that minimum is no hop away, by a way no higher than its lowest hop. Values are for the settled form unless they say otherwise. H was searched throughout one sphere, of radius 3.5 Å about an O, so its forms lie at different places. At +1 it's a hydroxyl. At −1 it was searched as H⁻ on metal, and separately as a hydroxyl beside two electrons that metals trap within 4.2 Å of the H, and a level takes the lower of those in each method unless it says otherwise. That second search mostly began by drawing two metals together as the O between them made way, or by making room for a lone pair on any Sn, Sb or Ge. It had no learned potential, hops or settling, so how fast its form arises is unknown, and charge 0 wasn't started from it. A hop moves an O or H by over 1.5 Å to another site, or changes what an H is bonded to. It keeps any trapped electrons at every minimum and saddle on its way, and in r²SCAN has a barrier back of at least 0.15 eV. Its barrier is r²SCAN's highest saddle over the start, with no zero-point energy or correction for images. Where it has several, those within 0.1 eV of that one were tested too, and some lower ones, as where its prefactor is large. Its rate adds the waiting time over any of them that lengthens the wait by a quarter or more in some method. An untested one may still be the slowest. A rate is along that one way, and counts no time in any minimum but the start. A hop's end may fall further. A single hop may be undone, so these aren't the activation energies of diffusion. A hop is a site's lowest of its sort in r²SCAN, even where the defect would sooner ionise. A site has no value where none of that sort was converged, and may have none where its search suggests a lower one, so those that have one needn't be typical. Nor has it one in a method in which the hop is shallow, with a filled level at its start or a counted saddle over the conduction edge or within 0.3 eV of it. Rates are from harmonic transition-state theory with quantum modes and no thermal expansion, times Skodje and Truhlar's tunnelling factor for a parabolic barrier. A prefactor is one saddle's rate divided by exp(−barrier/kT), so it includes the zero-point energy, which the barrier leaves out. Every method's rate has r²SCAN's prefactor, in which any other mode within 15 cm⁻¹ of zero counts as 15. Two sites of a cell that give the same values, as where they lead to one form, count once. The methods share their sites, so they can agree on a difference that is only the sites' scatter, and the margin is only about one standard error of a difference. A random sample of defects was repeated, across some tens of amorphous oxides of In or Sn with various other cations. Against the RPA at the same structures, 227 barriers differed by 14% of their mean in r²SCAN, 8% in HSE06, 7% in DD-PBE0 and 18% in HISS (root mean squares). On average r²SCAN's were 7% lower, and HISS's 7% higher. The following tests are of the same methods in amorphous In–Ga–Zn oxides, and not in this film. Converged again in cells eight times as large, in r²SCAN at the lower cutoff, 61 barriers moved by 0.10 eV (root mean square; 12% of their mean), and most where the defect rearranges the film widely. Nine more had saddles whose filled level lay over r²SCAN's conduction edge or within 0.3 eV of it, and at least four of those ionised. Even with their electrons kept at the defect, the nine fell by 25% on average (17% in HSE06 at those structures), and two by over 75%. Nothing that this method gives for defects in this film has been checked against measurements. Against six measured amorphous oxides with Sn or Mg, HSE06's gaps were on average 31% too narrow, and HISS's and DD-PBE0's 12 and 15% off (root mean squares). What follows is of the same method in oxides of In, Ga and Zn alone. We found no measurement of single hops in a film, or of H⁻'s, so only H⁺'s long-range diffusion was tested. For H⁺ in crystalline In₂O₃, HSE06's diffusivity at 450 °C was 6 times the measured one, within our bar of 30 times, but its activation energy was 44% (0.21 eV) too high, which misses our bar of 25%. In amorphous InGaZnO₄, HSE06's diffusivity (a geometric mean of eight cells) was off from four measured ones by a factor of 12 (from the logarithms' root mean square), within the bar of 30, being about 12 times too low at 100 °C and 19 times too high at 400. Its activation energy was 54% (0.44 eV) over the slope through those four, which misses the bar of 25%, and the other methods' were 46 to 68% over. The search was widened after the first comparison, in which HSE06 had a factor of 14 and 61%. The four are from one study, by way of a later paper's figure, of films rich in H whose ratio we took to be 1:1:1, and don't lie on one line: deuterium's slope up to 200 °C is 0.89 eV, and H's from 300 °C is 1.29. In crystalline ZnO, where we set no bar as measured slopes disagree, HSE06's diffusivity at 300 °C was about 85 times two measured ones, which traps may lower. Models of films' anneals and transistors' drift that were built on like calculations have missed their tests against measurements."], "members": [{"member": "In:Sn:Zn = 3:1:2, in cells of 145 atoms, cooled at 30 K/ps", "note": "Over 5 of 18 sites, with a standard error of about 0.68. In r²SCAN the hop is shallow at 5 of them, where a larger cell would probably lower its barrier.", "HSE06": 8.3, "DD-PBE0": 8.2, "HISS": 7.1, "HSE06, relaxed": 8.3}, {"member": "In:Ga:Sn:Zn = 2:1:1:2, in cells of 145 atoms, cooled at 30 K/ps", "note": "Over 9 of 18 sites, with a standard error of about 0.89. In r²SCAN the defect would probably ionise first at 1 of them, and the hop is shallow at 5 of them, where a larger cell would probably lower its barrier.", "HSE06": 5.3, "DD-PBE0": 5.2, "HISS": 3.9, "HSE06, relaxed": 5.3}], "agreement": {"margin": 1.26, "all methods": {"on_each_member's_sign": {"agree": 2, "disagree": 0}, "on_each_pair's_order": {"agree": 1, "disagree": 0}}, "DD-PBE0 against HSE06": {"on_each_member's_sign": {"agree": 2, "disagree": 0}, "on_each_pair's_order": {"agree": 1, "disagree": 0}, "mean_difference": -0.1, "mean_absolute_difference_as_percent_of_the_mean_size": 1.5, "mean_absolute_difference_in_changes_between_members_as_percent_of_their_mean_size": 0.0}, "HISS against HSE06": {"on_each_member's_sign": {"agree": 2, "disagree": 0}, "on_each_pair's_order": {"agree": 1, "disagree": 0}, "mean_difference": -1.3, "mean_absolute_difference_as_percent_of_the_mean_size": 19.1, "mean_absolute_difference_in_changes_between_members_as_percent_of_their_mean_size": 6.7}, "HSE06, relaxed against HSE06": {"on_each_member's_sign": {"agree": 2, "disagree": 0}, "on_each_pair's_order": {"agree": 1, "disagree": 0}, "mean_difference": 0.0, "mean_absolute_difference_as_percent_of_the_mean_size": 0.0, "mean_absolute_difference_in_changes_between_members_as_percent_of_their_mean_size": 0.0}}}]}